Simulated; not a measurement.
{"material": "Te in hcp Co at 550 K", "family": "solutes at the grain boundaries of liners, plugs and other chip metals", "design": {"metal": "hcp Co", "solute": "Te", "kelvin": 550}, "subject": "A solute's segregation to high-angle grain boundaries of a metal", "method": "The DFT code: r²SCAN with PAW at 420 eV and Gaussian smearing of 0.2 eV, extrapolated to none, with spin where the host is Co, and a starting spin on solutes that may keep one. One solute lies in a crystal of 96 to 128 atoms, or at one of three high-angle boundaries in a periodic bicrystal of 80 to 112. The learned potential PET-OMat (or PET-MAD, for Ti, and for O and F in Co, Mo and W) picks up to four sites at each, and DFT relaxes them. The boundaries' widths, the harmonic vibrations and the thermal expansion come from such a potential. White and Coghlan's isotherm combines the sites. Each energy is corrected, from DFT's stress, for the strain that the cell would release if the grain could swell or the boundary widen. The boundary's stiffness is the potential's.", "check_against_measurements": {"summary": "No usable free energy of one solute was found measured in any of these metals, so the checks are on others. On fourteen pairs in Cu, Ni, Al, Pt and Nb, the change between two solutes was 0.28 eV off, against 0.46 for predicting no change, and on ten in Fe it was 0.55 against 0.35, mostly since P and S were 1.1 and 0.7 eV too strong, with nearly every large change in the right direction. The measured values were about 0.6 of ours, so the error grows with the strength. Four pairs in hcp metals were checked, which is too few for a verdict. Ca and Y in Mg (−0.37 and −0.25 eV) were near the −0.32 and −0.27 that we derived from single boundaries' profiles (Mouhib 2024, whose own value from the peak is about −0.16, and Robson 2016). Co and Cr in Zr were too strong by 1.2 and 0.5 eV, against tracer diffusion's −0.07 and 0 (Corvalán Moya 2007), and the cause is unchecked. In an as-grown Ru film, which needn't be at equilibrium, one impurity that segregates in our calculation wasn't enriched at the boundaries (Wang and co-workers). Nothing checks the deepest site or the added volume, and the clean boundaries' energies, which the reports print, failed a check against hot metals, by threefold in W and Mo.", "properties": {"free energy of segregation to the boundaries": {"bar": "unchecked", "least_change_taken_as_resolved": "0.7 eV"}}, "failed": {"a clean boundary's energy": "an error in a change of 0.60 in the logarithm, against a bar of 0.30 and 0.50 for predicting no change"}}, "limits": "Three ordered boundaries stand for a polycrystal's. The sites fill independently, so solutes neither attract nor repel one another, beyond their own images 5 to 10 Å away. Whether the solute would dissolve or precipitate isn't tested. A site is set aside if the boundary rebuilds around it and stays so without the solute. In the small cell one grain can slide about 1 Å towards a solute. Such sites are kept, and their number is rough. A solute with no preference comes out near −0.05 eV, since the sites that are counted can make several monolayers. The boundaries in Ti, hcp Co and Au include twins or other boundaries of low energy, since some that are more general rebuild in the potential. r²SCAN in the DFT code gives hcp Co a fault of −75 mJ/m², against a measured 27 (Korner 1983), and magnetises Pd, which is held nonmagnetic here. The causes are unchecked. A solute with spin starts from one state in each cell, and no lower one is sought. In test cells of non-magnetic metals, of which only Cu's had a grain boundary, other starts lowered none by more than 0.13 eV, except Co in Au (0.7 eV). At the twist boundaries of Ti and hcp Co, the k-mesh lacks some of the cell's symmetry along its long axis, which the DFT code may warn of. The effect wasn't measured.", "values": [{"property": "volume that one dissolved atom adds", "value": 9.624, "unit": "Å³"}, {"property": "free energy of segregation to the boundaries", "value": -0.314, "unit": "eV"}, {"property": "segregation energy at the deepest site that was calculated", "value": -0.473, "unit": "eV"}], "free_energy_of_segregation_eV_by_kelvin": {"400": -0.317, "500": -0.315, "600": -0.313, "700": -0.312, "800": -0.311, "900": -0.311}, "report": "Co is hcp here, with a = 2.471 Å, c = 4.017 Å and a bulk modulus of 233 GPa, and is ferromagnetic, with 1.88 µB an atom.\nIn the grain, Te (in place of one Co, 12 neighbours at 2.56–2.58 Å and the next at 3.50) changes the volume by +9.62 Å³, or +91% of one Co atom's. The learned potential PET-OMat relaxed that cell, and r²SCAN relaxed it further.\nThe energy to move one Te from the grain to each site, without vibrations, so that a negative one attracts it. The learned potential PET-OMat picked and first relaxed these sites, and r²SCAN in the DFT code relaxed them further wherever its forces asked for that. A site's number names a place in that clean boundary, and is the same for every solute in this metal. Its count can take in other sites that are nearly alike.\n  (11-22) twin, clean 0.46 J/m² at 0 K:\n    -0.33 eV, counted as 9.9 sites/nm² (in place of one Co, 0.0 Å from site 3, with like sites only 2.48 Å apart, 12 neighbours at 2.57–2.66 Å and the next at 3.45)\n    -0.32 eV, counted as 19.8 sites/nm² (in place of one Co, 0.0 Å from site 1, with like sites only 2.31 Å apart, 11 neighbours at 2.46–2.63 Å and the next at 3.34)\n    -0.01 eV, counted as 19.8 sites/nm² (in place of one Co, 0.0 Å from site 2, with like sites only 2.46 Å apart, 12 neighbours at 2.53–2.64 Å and the next at 3.46)\n    Sites set aside, since the metal stayed rebuilt in the potential once the solute was gone: 1.\n  (10-13) twin, clean 0.31 J/m² at 0 K:\n    -0.47 eV, counted as 5.3 sites/nm² (in place of one Co, 0.0 Å from site 4, with like sites only 2.47 Å apart, 12 neighbours at 2.57–2.65 Å and the next at 3.51)\n    -0.17 eV, counted as 10.7 sites/nm² (in place of one Co, 0.1 Å from site 1, with like sites only 2.33 Å apart, 11 neighbours at 2.45–2.60 Å and the next at 3.37)\n    -0.04 eV, counted as 16.0 sites/nm² (in place of one Co, 0.0 Å from site 2, with like sites only 2.47 Å apart, 12 neighbours at 2.52–2.70 Å and the next at 3.45)\n  Σ7(0001) twist, clean 0.39 J/m² at 0 K:\n    -0.07 eV, counted as 16.2 sites/nm² (in place of one Co, with the grains slid, 10 neighbours at 2.42–2.57 Å and the next at 3.35)\n    +0.12 eV, counted as 16.2 sites/nm² (in place of one Co, 0.0 Å from site 6, with like sites only 2.42 Å apart, 12 neighbours at 2.53–2.60 Å and the next at 3.48)\n    +0.17 eV, counted as 5.4 sites/nm² (in place of one Co, 0.0 Å from site 3, 12 neighbours at 2.48–2.62 Å and the next at 3.47)\nTo the three boundaries together, at 550 K and a quarter of a monolayer, the free energy of segregation is -0.31 eV. It would be -0.31 without the vibrations and thermal expansion, which are the learned potential's, on the structures that it relaxed.\nThe isotherm gives every solute a lone atom's energy, even on neighbouring sites. If only every second one could fill where like sites are marked as close, and no site but those listed, the free energy would be -0.26 eV.", "cells": [{"cell": "clean grain", "dft_version": "0.2.0", "k_mesh": [7, 7, 5], "energy_eV": -492626.2541884353, "stress_GPa": [[-0.0817, 0.0, -0.0], [0.0, -0.0817, -0.0], [-0.0, -0.0, -0.3744]], "total_site_moment_bohr_magnetons": 180.86, "start_made_by": "the ideal lattice", "start_angstrom": {"symbols": ["Co", "Co", "Co", "Co", "Co", "Co", "Co", "Co", "Co", "Co", "Co", "Co", "Co", "Co", "Co", "Co", "Co", "Co", "Co", "Co", "Co", "Co", "Co", "Co", "Co", "Co", "Co", "Co", "Co", "Co", "Co", "Co", "Co", "Co", "Co", "Co", "Co", "Co", "Co", "Co", "Co", "Co", "Co", "Co", "Co", "Co", "Co", "Co", "Co", "Co", "Co", "Co", "Co", "Co", "Co", "Co", "Co", "Co", "Co", "Co", "Co", "Co", "Co", "Co", "Co", "Co", "Co", "Co", "Co", "Co", "Co", "Co", "Co", "Co", "Co", "Co", "Co", "Co", "Co", "Co", "Co", "Co", "Co", "Co", "Co", "Co", "Co", "Co", "Co", "Co", "Co", "Co", "Co", "Co", "Co", "Co"], "cell": [[9.8848, 0.0, 0.0], [-4.9424, 8.560488, 0.0], [0.0, 0.0, 12.0507]], "positions": [[0.0, 0.0, 0.0], [0.0, 1.426748, 2.00845], [0.0, 0.0, 4.0169], [0.0, 1.426748, 6.02535], [0.0, 0.0, 8.0338], [0.0, 1.426748, 10.04225], [-1.2356, 2.140122, 0.0], [-1.2356, 3.56687, 2.00845], [-1.2356, 2.140122, 4.0169], [-1.2356, 3.56687, 6.02535], [-1.2356, 2.140122, 8.0338], [-1.2356, 3.56687, 10.04225], [-2.4712, 4.280244, 0.0], [-2.4712, 5.706992, 2.00845], [-2.4712, 4.280244, 4.0169], [-2.4712, 5.706992, 6.02535], [-2.4712, 4.280244, 8.0338], [-2.4712, 5.706992, 10.04225], [-3.7068, 6.420366, 0.0], [-3.7068, 7.847114, 2.00845], [-3.7068, 6.420366, 4.0169], [-3.7068, 7.847114, 6.02535], [-3.7068, 6.420366, 8.0338], [-3.7068, 7.847114, 10.04225], [2.4712, 0.0, 0.0], [2.4712, 1.426748, 2.00845], [2.4712, 0.0, 4.0169], [2.4712, 1.426748, 6.02535], [2.4712, 0.0, 8.0338], [2.4712, 1.426748, 10.04225], [1.2356, 2.140122, 0.0], [1.2356, 3.56687, 2.00845], [1.2356, 2.140122, 4.0169], [1.2356, 3.56687, 6.02535], [1.2356, 2.140122, 8.0338], [1.2356, 3.56687, 10.04225], [0.0, 4.280244, 0.0], [0.0, 5.706992, 2.00845], [0.0, 4.280244, 4.0169], [0.0, 5.706992, 6.02535], [0.0, 4.280244, 8.0338], [0.0, 5.706992, 10.04225], [-1.2356, 6.420366, 0.0], [-1.2356, 7.847114, 2.00845], [-1.2356, 6.420366, 4.0169], [-1.2356, 7.847114, 6.02535], [-1.2356, 6.420366, 8.0338], [-1.2356, 7.847114, 10.04225], [4.9424, 0.0, 0.0], [4.9424, 1.426748, 2.00845], [4.9424, 0.0, 4.0169], [4.9424, 1.426748, 6.02535], [4.9424, 0.0, 8.0338], [4.9424, 1.426748, 10.04225], [3.7068, 2.140122, 0.0], [3.7068, 3.56687, 2.00845], [3.7068, 2.140122, 4.0169], [3.7068, 3.56687, 6.02535], [3.7068, 2.140122, 8.0338], [3.7068, 3.56687, 10.04225], [2.4712, 4.280244, 0.0], [2.4712, 5.706992, 2.00845], [2.4712, 4.280244, 4.0169], [2.4712, 5.706992, 6.02535], [2.4712, 4.280244, 8.0338], [2.4712, 5.706992, 10.04225], [1.2356, 6.420366, 0.0], [1.2356, 7.847114, 2.00845], [1.2356, 6.420366, 4.0169], [1.2356, 7.847114, 6.02535], [1.2356, 6.420366, 8.0338], [1.2356, 7.847114, 10.04225], [7.4136, 0.0, 0.0], [7.4136, 1.426748, 2.00845], [7.4136, 0.0, 4.0169], [7.4136, 1.426748, 6.02535], [7.4136, 0.0, 8.0338], [7.4136, 1.426748, 10.04225], [6.178, 2.140122, 0.0], [6.178, 3.56687, 2.00845], [6.178, 2.140122, 4.0169], [6.178, 3.56687, 6.02535], [6.178, 2.140122, 8.0338], [6.178, 3.56687, 10.04225], [4.9424, 4.280244, 0.0], [4.9424, 5.706992, 2.00845], [4.9424, 4.280244, 4.0169], [4.9424, 5.706992, 6.02535], [4.9424, 4.280244, 8.0338], [4.9424, 5.706992, 10.04225], [3.7068, 6.420366, 0.0], [3.7068, 7.847114, 2.00845], [3.7068, 6.420366, 4.0169], [3.7068, 7.847114, 6.02535], [3.7068, 6.420366, 8.0338], [3.7068, 7.847114, 10.04225]]}, "relaxed_by_dft_angstrom": {"symbols": ["Co", "Co", "Co", "Co", "Co", "Co", "Co", "Co", "Co", "Co", "Co", "Co", "Co", "Co", "Co", "Co", "Co", "Co", "Co", "Co", "Co", "Co", "Co", "Co", "Co", "Co", "Co", "Co", "Co", "Co", "Co", "Co", "Co", "Co", "Co", "Co", "Co", "Co", "Co", "Co", "Co", "Co", "Co", "Co", "Co", "Co", "Co", "Co", "Co", "Co", "Co", "Co", "Co", "Co", "Co", "Co", "Co", "Co", "Co", "Co", "Co", "Co", "Co", "Co", "Co", "Co", "Co", "Co", "Co", "Co", "Co", "Co", "Co", "Co", "Co", "Co", "Co", "Co", "Co", "Co", "Co", "Co", "Co", "Co", "Co", "Co", "Co", "Co", "Co", "Co", "Co", "Co", "Co", "Co", "Co", "Co"], "cell": [[9.8848, 0.0, 0.0], [-4.9424, 8.560488, 0.0], [0.0, 0.0, 12.0507]], "positions": [[-0.0, 0.0, -0.0], [-0.0, 1.426748, 2.00845], [-0.0, 0.0, 4.0169], [-0.0, 1.426748, 6.02535], [-0.0, 0.0, 8.0338], [-0.0, 1.426748, 10.04225], [-1.2356, 2.140122, -0.0], [-1.2356, 3.56687, 2.00845], [-1.2356, 2.140122, 4.0169], [-1.2356, 3.56687, 6.02535], [-1.2356, 2.140122, 8.0338], [-1.2356, 3.56687, 10.04225], [-2.4712, 4.280244, -0.0], [-2.4712, 5.706992, 2.00845], [-2.4712, 4.280244, 4.0169], [-2.4712, 5.706992, 6.02535], [-2.4712, 4.280244, 8.0338], [-2.4712, 5.706992, 10.04225], [-3.7068, 6.420366, -0.0], [-3.7068, 7.847114, 2.00845], [-3.7068, 6.420366, 4.0169], [-3.7068, 7.847114, 6.02535], [-3.7068, 6.420366, 8.0338], [-3.7068, 7.847114, 10.04225], [2.4712, 0.0, -0.0], [2.4712, 1.426748, 2.00845], [2.4712, 0.0, 4.0169], [2.4712, 1.426748, 6.02535], [2.4712, 0.0, 8.0338], [2.4712, 1.426748, 10.04225], [1.2356, 2.140122, -0.0], [1.2356, 3.56687, 2.00845], [1.2356, 2.140122, 4.0169], [1.2356, 3.56687, 6.02535], [1.2356, 2.140122, 8.0338], [1.2356, 3.56687, 10.04225], [-0.0, 4.280244, -0.0], [-0.0, 5.706992, 2.00845], [-0.0, 4.280244, 4.0169], [-0.0, 5.706992, 6.02535], [-0.0, 4.280244, 8.0338], [-0.0, 5.706992, 10.04225], [-1.2356, 6.420366, -0.0], [-1.2356, 7.847114, 2.00845], [-1.2356, 6.420366, 4.0169], [-1.2356, 7.847114, 6.02535], [-1.2356, 6.420366, 8.0338], [-1.2356, 7.847114, 10.04225], [4.9424, 0.0, -0.0], [4.9424, 1.426748, 2.00845], [4.9424, 0.0, 4.0169], [4.9424, 1.426748, 6.02535], [4.9424, 0.0, 8.0338], [4.9424, 1.426748, 10.04225], [3.7068, 2.140122, -0.0], [3.7068, 3.56687, 2.00845], [3.7068, 2.140122, 4.0169], [3.7068, 3.56687, 6.02535], [3.7068, 2.140122, 8.0338], [3.7068, 3.56687, 10.04225], [2.4712, 4.280244, -0.0], [2.4712, 5.706992, 2.00845], [2.4712, 4.280244, 4.0169], [2.4712, 5.706992, 6.02535], [2.4712, 4.280244, 8.0338], [2.4712, 5.706992, 10.04225], [1.2356, 6.420366, -0.0], [1.2356, 7.847114, 2.00845], [1.2356, 6.420366, 4.0169], [1.2356, 7.847114, 6.02535], [1.2356, 6.420366, 8.0338], [1.2356, 7.847114, 10.04225], [7.4136, 0.0, -0.0], [7.4136, 1.426748, 2.00845], [7.4136, 0.0, 4.0169], [7.4136, 1.426748, 6.02535], [7.4136, 0.0, 8.0338], [7.4136, 1.426748, 10.04225], [6.178, 2.140122, -0.0], [6.178, 3.56687, 2.00845], [6.178, 2.140122, 4.0169], [6.178, 3.56687, 6.02535], [6.178, 2.140122, 8.0338], [6.178, 3.56687, 10.04225], [4.9424, 4.280244, -0.0], [4.9424, 5.706992, 2.00845], [4.9424, 4.280244, 4.0169], [4.9424, 5.706992, 6.02535], [4.9424, 4.280244, 8.0338], [4.9424, 5.706992, 10.04225], [3.7068, 6.420366, -0.0], [3.7068, 7.847114, 2.00845], [3.7068, 6.420366, 4.0169], [3.7068, 7.847114, 6.02535], [3.7068, 6.420366, 8.0338], [3.7068, 7.847114, 10.04225]]}}, {"cell": "grain with one Te", "site": "in place of one Co, 12 neighbours at 2.56–2.58 Å and the next at 3.50", "energy_from_the_grain_eV": 0.0, "dft_version": "0.2.0", "k_mesh": [7, 7, 5], "energy_eV": -494487.8646642327, "stress_GPa": [[-2.2963, -0.0, -0.0], [-0.0, -2.2963, -0.0], [-0.0, -0.0, -2.5312]], "total_site_moment_bohr_magnetons": 177.82, "start_made_by": "relaxation in the learned potential PET-OMat", "start_angstrom": {"symbols": ["Te", "Co", "Co", "Co", "Co", "Co", "Co", "Co", "Co", "Co", "Co", "Co", "Co", "Co", "Co", "Co", "Co", "Co", "Co", "Co", "Co", "Co", "Co", "Co", "Co", "Co", "Co", "Co", "Co", "Co", "Co", "Co", "Co", "Co", "Co", "Co", "Co", "Co", "Co", "Co", "Co", "Co", "Co", "Co", "Co", "Co", "Co", "Co", "Co", "Co", "Co", "Co", "Co", "Co", "Co", "Co", "Co", "Co", "Co", "Co", "Co", "Co", "Co", "Co", "Co", "Co", "Co", "Co", "Co", "Co", "Co", "Co", "Co", "Co", "Co", "Co", "Co", "Co", "Co", "Co", "Co", "Co", "Co", "Co", "Co", "Co", "Co", "Co", "Co", "Co", "Co", "Co", "Co", "Co", "Co", "Co"], "cell": [[9.8848, 0.0, 0.0], [-4.9424, 8.560488, 0.0], [0.0, 0.0, 12.0507]], "positions": [[0.000944, 0.003896, 0.004883], [0.000944, 1.482568, 2.109908], [0.000944, 0.003896, 4.038579], [0.000944, 1.433683, 6.030233], [0.000944, 0.003896, 8.021887], [0.000944, 1.482568, 9.950558], [-1.279653, 2.220093, 0.004883], [-1.236073, 3.579756, 2.024306], [-1.243226, 2.149827, 4.038036], [-1.233964, 3.575789, 6.030233], [-1.243226, 2.149827, 8.02243], [-1.236073, 3.579756, 10.03616], [-2.464823, 4.287277, 0.004883], [-2.463179, 5.705167, 2.024306], [-2.47168, 4.283318, 4.026829], [-2.46556, 5.708977, 6.030233], [-2.47168, 4.283318, 8.033637], [-2.463179, 5.705167, 10.03616], [-3.662472, 6.347257, 0.004883], [-3.660889, 7.825049, 2.109908], [-3.70511, 6.413936, 4.038036], [-3.703225, 7.849491, 6.030233], [-3.70511, 6.413936, 8.02243], [-3.660889, 7.825049, 9.950558], [2.560525, 0.004827, 0.004883], [2.478685, 1.434421, 2.019749], [2.48146, 0.008414, 4.038036], [2.475818, 1.432765, 6.030233], [2.48146, 0.008414, 8.02243], [2.478685, 1.434421, 10.040718], [1.281541, 2.220093, 0.004883], [1.237961, 3.579756, 2.024306], [1.245114, 2.149827, 4.038036], [1.235852, 3.575789, 6.030233], [1.245114, 2.149827, 8.02243], [1.237961, 3.579756, 10.03616], [0.000944, 4.289666, 0.004883], [0.000944, 5.710888, 2.016023], [0.000944, 4.284779, 4.024572], [0.000944, 5.710888, 6.030233], [0.000944, 4.284779, 8.035894], [0.000944, 5.710888, 10.044444], [-1.229871, 6.4215, 0.004883], [-1.226162, 7.847742, 2.024306], [-1.234103, 6.423943, 4.024572], [-1.230653, 7.847899, 6.030233], [-1.234103, 6.423943, 8.035894], [-1.226162, 7.847742, 10.03616], [4.943344, -0.002377, 0.004883], [4.943344, 1.427964, 2.01348], [4.943344, 0.005541, 4.026829], [4.943344, 1.431595, 6.030233], [4.943344, 0.005541, 8.033637], [4.943344, 1.427964, 10.046986], [3.714828, 2.148108, 0.004883], [3.705423, 3.572106, 2.01348], [3.709836, 2.145226, 4.020197], [3.708567, 3.570291, 6.030233], [3.709836, 2.145226, 8.04027], [3.705423, 3.572106, 10.046986], [2.466711, 4.287277, 0.004883], [2.465067, 5.705167, 2.024306], [2.473568, 4.283318, 4.026829], [2.467448, 5.708977, 6.030233], [2.473568, 4.283318, 8.033637], [2.465067, 5.705167, 10.03616], [1.231759, 6.4215, 0.004883], [1.22805, 7.847742, 2.024306], [1.235991, 6.423943, 4.024572], [1.232541, 7.847899, 6.030233], [1.235991, 6.423943, 8.035894], [1.22805, 7.847742, 10.03616], [7.326163, 0.004827, 0.004883], [7.408003, 1.434421, 2.019749], [7.405228, 0.008414, 4.038036], [7.41087, 1.432765, 6.030233], [7.405228, 0.008414, 8.02243], [7.408003, 1.434421, 10.040718], [6.17186, 2.148108, 0.004883], [6.181265, 3.572106, 2.01348], [6.176852, 2.145226, 4.020197], [6.178121, 3.570291, 6.030233], [6.176852, 2.145226, 8.04027], [6.181265, 3.572106, 10.046986], [4.943344, 4.275961, 0.004883], [4.943344, 5.703335, 2.019749], [4.943344, 4.281725, 4.020197], [4.943344, 5.706646, 6.030233], [4.943344, 4.281725, 8.04027], [4.943344, 5.703335, 10.040718], [3.66436, 6.347257, 0.004883], [3.662777, 7.825049, 2.109908], [3.706998, 6.413936, 4.038036], [3.705113, 7.849491, 6.030233], [3.706998, 6.413936, 8.02243], [3.662777, 7.825049, 9.950558]]}, "relaxed_by_dft_angstrom": {"symbols": ["Te", "Co", "Co", "Co", "Co", "Co", "Co", "Co", "Co", "Co", "Co", "Co", "Co", "Co", "Co", "Co", "Co", "Co", "Co", "Co", "Co", "Co", "Co", "Co", "Co", "Co", "Co", "Co", "Co", "Co", "Co", "Co", "Co", "Co", "Co", "Co", "Co", "Co", "Co", "Co", "Co", "Co", "Co", "Co", "Co", "Co", "Co", "Co", "Co", "Co", "Co", "Co", "Co", "Co", "Co", "Co", "Co", "Co", "Co", "Co", "Co", "Co", "Co", "Co", "Co", "Co", "Co", "Co", "Co", "Co", "Co", "Co", "Co", "Co", "Co", "Co", "Co", "Co", "Co", "Co", "Co", "Co", "Co", "Co", "Co", "Co", "Co", "Co", "Co", "Co", "Co", "Co", "Co", "Co", "Co", "Co"], "cell": [[9.8848, 0.0, 0.0], [-4.9424, 8.560488, 0.0], [0.0, 0.0, 12.0507]], "positions": [[0.000944, 0.003896, 0.004883], [0.000944, 1.475622, 2.122893], [0.000944, 0.003896, 4.051771], [0.000944, 1.441669, 6.030233], [0.000944, 0.003896, 8.008695], [0.000944, 1.475622, 9.937573], [-1.278545, 2.220009, 0.004883], [-1.235723, 3.583864, 2.0201], [-1.244153, 2.152193, 4.034846], [-1.233008, 3.578293, 6.030233], [-1.244153, 2.152193, 8.025621], [-1.235723, 3.583864, 10.040366], [-2.46841, 4.285206, 0.004883], [-2.459446, 5.703415, 2.0201], [-2.472623, 4.282774, 4.028153], [-2.462914, 5.708553, 6.030233], [-2.472623, 4.282774, 8.032313], [-2.459446, 5.703415, 10.040366], [-3.661991, 6.348258, 0.004883], [-3.666904, 7.828521, 2.122893], [-3.703525, 6.411951, 4.034846], [-3.696308, 7.845498, 6.030233], [-3.703525, 6.411951, 8.025621], [-3.666904, 7.828521, 9.937573], [2.559898, 0.00391, 0.004883], [2.481239, 1.435896, 2.018533], [2.483972, 0.008034, 4.034846], [2.474911, 1.432242, 6.030233], [2.483972, 0.008034, 8.025621], [2.481239, 1.435896, 10.041933], [1.280433, 2.220009, 0.004883], [1.237611, 3.583864, 2.0201], [1.246041, 2.152193, 4.034846], [1.234896, 3.578293, 6.030233], [1.246041, 2.152193, 8.025621], [1.237611, 3.583864, 10.040366], [0.000944, 4.30776, 0.004883], [0.000944, 5.710888, 2.029982], [0.000944, 4.284795, 4.030669], [0.000944, 5.710888, 6.030233], [0.000944, 4.284795, 8.029797], [0.000944, 5.710888, 10.030484], [-1.2142, 6.412452, 0.004883], [-1.222779, 7.845385, 2.0201], [-1.234089, 6.423935, 4.030669], [-1.228962, 7.84582, 6.030233], [-1.234089, 6.423935, 8.029797], [-1.222779, 7.845385, 10.040366], [4.943344, 0.001765, 0.004883], [4.943344, 1.428615, 2.015467], [4.943344, 0.00663, 4.028153], [4.943344, 1.428817, 6.030233], [4.943344, 0.00663, 8.032313], [4.943344, 1.428615, 10.044999], [3.718033, 2.149958, 0.004883], [3.705987, 3.571781, 2.015467], [3.710701, 2.145726, 4.018327], [3.706162, 3.57168, 6.030233], [3.710701, 2.145726, 8.04214], [3.705987, 3.571781, 10.044999], [2.470298, 4.285206, 0.004883], [2.461334, 5.703415, 2.0201], [2.474511, 4.282774, 4.028153], [2.464802, 5.708553, 6.030233], [2.474511, 4.282774, 8.032313], [2.461334, 5.703415, 10.040366], [1.216088, 6.412452, 0.004883], [1.224667, 7.845385, 2.0201], [1.235977, 6.423935, 4.030669], [1.23085, 7.84582, 6.030233], [1.235977, 6.423935, 8.029797], [1.224667, 7.845385, 10.040366], [7.32679, 0.00391, 0.004883], [7.405449, 1.435896, 2.018533], [7.402716, 0.008034, 4.034846], [7.411777, 1.432242, 6.030233], [7.402716, 0.008034, 8.025621], [7.405449, 1.435896, 10.041933], [6.168655, 2.149958, 0.004883], [6.180701, 3.571781, 2.015467], [6.175987, 2.145726, 4.018327], [6.180526, 3.57168, 6.030233], [6.175987, 2.145726, 8.04214], [6.180701, 3.571781, 10.044999], [4.943344, 4.27226, 0.004883], [4.943344, 5.700386, 2.018533], [4.943344, 4.280726, 4.018327], [4.943344, 5.707694, 6.030233], [4.943344, 4.280726, 8.04214], [4.943344, 5.700386, 10.041933], [3.663879, 6.348258, 0.004883], [3.668792, 7.828521, 2.122893], [3.705413, 6.411951, 4.034846], [3.698196, 7.845498, 6.030233], [3.705413, 6.411951, 8.025621], [3.668792, 7.828521, 9.937573]]}}, {"cell": "clean (11-22) twin boundary", "dft_version": "0.2.0", "k_mesh": [5, 5, 2], "energy_eV": -410519.5424346271, "stress_GPa": [[1.3604, -0.0, -0.0], [-0.0, 0.4799, -0.1752], [-0.0, -0.1752, 0.0908]], "total_site_moment_bohr_magnetons": 152.52, "start_made_by": "relaxation in the learned potential PET-OMat", "start_angstrom": {"symbols": ["Co", "Co", "Co", "Co", "Co", "Co", "Co", "Co", "Co", "Co", "Co", "Co", "Co", "Co", "Co", "Co", "Co", "Co", "Co", "Co", "Co", "Co", "Co", "Co", "Co", "Co", "Co", "Co", "Co", "Co", "Co", "Co", "Co", "Co", "Co", "Co", "Co", "Co", "Co", "Co", "Co", "Co", "Co", "Co", "Co", "Co", "Co", "Co", "Co", "Co", "Co", "Co", "Co", "Co", "Co", "Co", "Co", "Co", "Co", "Co", "Co", "Co", "Co", "Co", "Co", "Co", "Co", "Co", "Co", "Co", "Co", "Co", "Co", "Co", "Co", "Co", "Co", "Co", "Co", "Co"], "cell": [[4.280244, 4.716176, -0.0], [-4.280244, 4.716176, -0.0], [0.0, 0.786029, 21.322806]], "positions": [[0.723944, 2.575243, 16.57412], [1.429356, 4.933331, 16.57412], [-1.423323, 6.639956, 17.659697], [-0.703622, 8.998044, 17.659697], [-3.556902, 5.983425, 18.693677], [1.429957, 3.625337, 18.693677], [2.86173, 5.321001, 19.757704], [-0.70843, 7.679089, 19.757704], [0.722395, 4.665199, 20.803039], [-2.849339, 7.023287, 20.803039], [2.862517, 3.218918, 0.538792], [-0.709217, 5.577006, 0.538792], [0.721608, 2.563116, 1.584127], [-2.848552, 4.921204, 1.584127], [-1.41678, 6.616868, 2.648154], [3.570079, 4.25878, 2.648154], [0.716799, 1.244161, 3.682134], [1.4365, 3.602249, 3.682134], [-1.416178, 5.308874, 4.767712], [-0.710766, 7.666962, 4.767712], [3.580911, 5.60091, 15.579038], [-1.427612, 7.958998, 15.579038], [0.703545, 3.863299, 14.423604], [-2.830489, 6.221387, 14.423604], [-1.425213, 7.945922, 13.262714], [-0.701731, 5.587834, 13.262714], [0.724181, 2.568097, 12.275909], [1.429119, 4.926185, 12.275909], [-1.421159, 6.626844, 11.177672], [-0.705785, 8.984932, 11.177672], [0.718963, 1.257273, 10.164159], [1.434337, 3.615361, 10.164159], [-1.415941, 5.31602, 9.065922], [-0.711003, 7.674108, 9.065922], [0.714909, 4.65437, 8.079118], [1.438391, 2.296283, 8.079118], [2.843667, 4.020818, 6.918227], [-0.690367, 6.378906, 6.918227], [1.440789, 2.283207, 5.762793], [-3.567734, 4.641295, 5.762793], [0.723944, 7.291419, 16.57412], [-2.850888, 4.933331, 16.57412], [2.856921, 6.639956, 17.659697], [-0.703622, 4.281868, 17.659697], [0.723342, 5.983425, 18.693677], [1.429957, 8.341513, 18.693677], [-1.418514, 5.321001, 19.757704], [-0.70843, 2.962913, 19.757704], [0.722395, 9.381375, 20.803039], [1.430905, 7.023287, 20.803039], [-1.417727, 3.218918, 0.538792], [-0.709217, 0.86083, 0.538792], [0.721608, 7.279292, 1.584127], [1.431692, 4.921204, 1.584127], [-1.41678, 1.900692, 2.648154], [-0.710165, 4.25878, 2.648154], [0.716799, 5.960337, 3.682134], [-2.843743, 3.602249, 3.682134], [2.864065, 5.308874, 4.767712], [-0.710766, 2.950786, 4.767712], [-0.699333, 5.60091, 15.579038], [-1.427612, 3.242822, 15.579038], [0.703545, 8.579475, 14.423604], [1.449755, 6.221387, 14.423604], [-1.425213, 3.229747, 13.262714], [3.578513, 5.587834, 13.262714], [0.724181, 7.284273, 12.275909], [-2.851125, 4.926185, 12.275909], [2.859085, 6.626844, 11.177672], [-0.705785, 4.268756, 11.177672], [0.718963, 5.973449, 10.164159], [-2.845907, 3.615361, 10.164159], [2.864303, 5.31602, 9.065922], [-0.711003, 2.957932, 9.065922], [-3.565335, 4.65437, 8.079118], [1.438391, 7.012458, 8.079118], [-1.436577, 4.020818, 6.918227], [-0.690367, 1.66273, 6.918227], [1.440789, 6.999383, 5.762793], [0.71251, 4.641295, 5.762793]]}, "relaxed_by_dft_angstrom": {"symbols": ["Co", "Co", "Co", "Co", "Co", "Co", "Co", "Co", "Co", "Co", "Co", "Co", "Co", "Co", "Co", "Co", "Co", "Co", "Co", "Co", "Co", "Co", "Co", "Co", "Co", "Co", "Co", "Co", "Co", "Co", "Co", "Co", "Co", "Co", "Co", "Co", "Co", "Co", "Co", "Co", "Co", "Co", "Co", "Co", "Co", "Co", "Co", "Co", "Co", "Co", "Co", "Co", "Co", "Co", "Co", "Co", "Co", "Co", "Co", "Co", "Co", "Co", "Co", "Co", "Co", "Co", "Co", "Co", "Co", "Co", "Co", "Co", "Co", "Co", "Co", "Co", "Co", "Co", "Co", "Co"], "cell": [[4.280244, 4.716176, 0.0], [-4.280244, 4.716176, 0.0], [0.0, 0.786029, 21.322806]], "positions": [[0.732962, 2.529974, 16.562484], [1.420337, 4.888062, 16.562484], [-1.426936, 6.599823, 17.658093], [-0.700009, 8.957911, 17.658093], [-3.56011, 5.962594, 18.68955], [1.433165, 3.604506, 18.68955], [2.861705, 5.31477, 19.758347], [-0.708406, 7.672858, 19.758347], [0.724321, 4.660887, 20.80102], [-2.851266, 7.018975, 20.80102], [2.864443, 3.22323, 0.540811], [-0.711144, 5.581318, 0.540811], [0.721583, 2.569347, 1.583484], [-2.848528, 4.927435, 1.583484], [-1.419988, 6.637699, 2.652281], [3.573287, 4.279611, 2.652281], [0.713186, 1.284294, 3.683738], [1.440113, 3.642382, 3.683738], [-1.40716, 5.354143, 4.779347], [-0.719785, 7.712231, 4.779347], [3.563577, 5.572901, 15.574572], [-1.410278, 7.930989, 15.574572], [0.697778, 3.814383, 14.421093], [-2.824722, 6.172471, 14.421093], [-1.410593, 7.943969, 13.262418], [-0.716351, 5.585881, 13.262418], [0.733114, 2.537089, 12.284213], [1.420186, 4.895177, 12.284213], [-1.429402, 6.611504, 11.176826], [-0.697543, 8.969592, 11.176826], [0.71072, 1.272613, 10.165005], [1.442579, 3.630701, 10.165005], [-1.407008, 5.347028, 9.057618], [-0.719936, 7.705116, 9.057618], [0.729529, 4.656324, 8.079413], [1.423771, 2.298236, 8.079413], [2.8379, 4.069734, 6.920738], [-0.6846, 6.427822, 6.920738], [1.423455, 2.311216, 5.76726], [-3.5504, 4.669304, 5.76726], [0.732962, 7.24615, 16.562484], [-2.859907, 4.888062, 16.562484], [2.853308, 6.599823, 17.658093], [-0.700009, 4.241735, 17.658093], [0.720134, 5.962594, 18.68955], [1.433165, 8.320682, 18.68955], [-1.418539, 5.31477, 19.758347], [-0.708406, 2.956682, 19.758347], [0.724321, 9.377063, 20.80102], [1.428978, 7.018975, 20.80102], [-1.415801, 3.22323, 0.540811], [-0.711144, 0.865142, 0.540811], [0.721583, 7.285523, 1.583484], [1.431716, 4.927435, 1.583484], [-1.419988, 1.921523, 2.652281], [-0.706957, 4.279611, 2.652281], [0.713186, 6.00047, 3.683738], [-2.840131, 3.642382, 3.683738], [2.873084, 5.354143, 4.779347], [-0.719785, 2.996055, 4.779347], [-0.716667, 5.572901, 15.574572], [-1.410278, 3.214813, 15.574572], [0.697778, 8.530559, 14.421093], [1.455522, 6.172471, 14.421093], [-1.410593, 3.227793, 13.262418], [3.563893, 5.585881, 13.262418], [0.733114, 7.253265, 12.284213], [-2.860058, 4.895177, 12.284213], [2.850842, 6.611504, 11.176826], [-0.697543, 4.253416, 11.176826], [0.71072, 5.988789, 10.165005], [-2.837665, 3.630701, 10.165005], [2.873236, 5.347028, 9.057618], [-0.719936, 2.98894, 9.057618], [-3.550715, 4.656324, 8.079413], [1.423771, 7.014412, 8.079413], [-1.442344, 4.069734, 6.920738], [-0.6846, 1.711646, 6.920738], [1.423455, 7.027392, 5.76726], [0.729844, 4.669304, 5.76726]]}}, {"cell": "(11-22) twin boundary with one Te", "site": "in place of one Co, 0.0 Å from site 3, with like sites only 2.48 Å apart, 12 neighbours at 2.57–2.66 Å and the next at 3.45", "energy_from_the_grain_eV": -0.329, "dft_version": "0.2.0", "k_mesh": [5, 5, 2], "energy_eV": -412381.49191382533, "stress_GPa": [[-1.4077, -0.1309, -0.0161], [-0.1309, -2.1097, -0.0169], [-0.0161, -0.0169, -2.3511]], "total_site_moment_bohr_magnetons": 149.49, "start_made_by": "relaxation in the learned potential PET-OMat", "start_angstrom": {"symbols": ["Co", "Co", "Co", "Co", "Co", "Co", "Co", "Co", "Co", "Co", "Co", "Co", "Co", "Co", "Co", "Co", "Co", "Co", "Co", "Co", "Co", "Co", "Co", "Co", "Co", "Co", "Co", "Co", "Co", "Co", "Co", "Co", "Co", "Co", "Co", "Co", "Co", "Co", "Co", "Co", "Co", "Co", "Co", "Co", "Co", "Co", "Co", "Co", "Co", "Co", "Co", "Co", "Co", "Co", "Co", "Co", "Co", "Co", "Co", "Co", "Co", "Co", "Co", "Te", "Co", "Co", "Co", "Co", "Co", "Co", "Co", "Co", "Co", "Co", "Co", "Co", "Co", "Co", "Co", "Co"], "cell": [[4.280244, 4.716176, 0.0], [-4.280244, 4.716176, 0.0], [0.0, 0.786029, 21.322806]], "positions": [[0.752624, 2.528689, 16.6064], [1.428388, 4.848196, 16.666436], [-1.423532, 6.600277, 17.702077], [-0.702029, 8.959092, 17.705321], [-3.559698, 5.964652, 18.728311], [1.43584, 3.604402, 18.731576], [2.861593, 5.31755, 19.793094], [-0.704088, 7.674936, 19.792955], [0.724375, 4.659945, 20.830626], [-2.847168, 7.01709, 20.831985], [2.864296, 3.222994, 0.562924], [-0.707092, 5.581615, 0.563657], [0.721032, 2.569406, 1.600283], [-2.844802, 4.927723, 1.599757], [-1.420309, 6.63737, 2.663091], [3.576583, 4.279422, 2.662399], [0.712667, 1.282952, 3.688569], [1.444071, 3.64147, 3.68767], [-1.406707, 5.353842, 4.778606], [-0.716598, 7.712444, 4.777651], [3.650741, 5.546923, 15.635794], [-1.400935, 7.92466, 15.594915], [0.647479, 3.695004, 14.426402], [-2.816847, 6.173823, 14.425477], [-1.403165, 7.948241, 13.253561], [-0.789557, 5.574625, 13.223811], [0.752208, 2.543984, 12.250678], [1.428173, 4.863397, 12.190628], [-1.426378, 6.621374, 11.14366], [-0.699007, 8.97929, 11.140353], [0.710926, 1.283356, 10.137302], [1.444954, 3.638509, 10.132662], [-1.404141, 5.359309, 9.032955], [-0.716212, 7.716273, 9.033248], [0.730288, 4.663764, 8.060031], [1.426845, 2.305015, 8.058681], [2.837883, 4.073266, 6.908364], [-0.680701, 6.431829, 6.907106], [1.426963, 2.308519, 5.758457], [-3.550155, 4.665793, 5.759646], [0.708335, 7.292867, 16.663442], [-2.848219, 4.892246, 16.607233], [2.861387, 6.599912, 17.694073], [-0.690625, 4.240501, 17.709248], [0.723794, 5.968173, 18.734863], [1.440095, 8.325007, 18.735826], [-1.416289, 5.31847, 19.793127], [-0.706168, 2.95549, 19.791944], [0.723989, 9.378252, 20.830431], [1.432267, 7.01969, 20.832094], [-1.41598, 3.223441, 0.563409], [-0.707528, 0.865773, 0.563736], [0.721193, 7.285702, 1.600468], [1.435667, 4.927046, 1.599905], [-1.420309, 1.920995, 2.663212], [-0.703636, 4.279516, 2.662581], [0.712605, 5.998914, 3.687733], [-2.836216, 3.642174, 3.687415], [2.873948, 5.353232, 4.778443], [-0.71646, 2.996787, 4.777663], [-0.792185, 5.550704, 15.62319], [-1.371988, 3.25336, 15.645108], [0.724017, 8.603012, 14.425717], [1.477924, 6.121459, 14.42802], [-1.373726, 3.278151, 13.201683], [3.651803, 5.570114, 13.212307], [0.707797, 7.30771, 12.194826], [-2.84845, 4.907371, 12.248786], [2.858351, 6.620752, 11.151907], [-0.688166, 4.261162, 11.135742], [0.715055, 6.002818, 10.129954], [-2.8307, 3.643045, 10.128035], [2.872973, 5.358576, 9.033217], [-0.718348, 2.996118, 9.033731], [-3.550196, 4.668026, 8.060807], [1.424649, 7.024112, 8.056712], [-1.442804, 4.073891, 6.908344], [-0.681374, 1.715471, 6.907159], [1.427581, 7.024487, 5.756395], [0.730171, 4.666738, 5.759414]]}, "relaxed_by_dft_angstrom": {"symbols": ["Co", "Co", "Co", "Co", "Co", "Co", "Co", "Co", "Co", "Co", "Co", "Co", "Co", "Co", "Co", "Co", "Co", "Co", "Co", "Co", "Co", "Co", "Co", "Co", "Co", "Co", "Co", "Co", "Co", "Co", "Co", "Co", "Co", "Co", "Co", "Co", "Co", "Co", "Co", "Co", "Co", "Co", "Co", "Co", "Co", "Co", "Co", "Co", "Co", "Co", "Co", "Co", "Co", "Co", "Co", "Co", "Co", "Co", "Co", "Co", "Co", "Co", "Co", "Te", "Co", "Co", "Co", "Co", "Co", "Co", "Co", "Co", "Co", "Co", "Co", "Co", "Co", "Co", "Co", "Co"], "cell": [[4.280244, 4.716176, 0.0], [-4.280244, 4.716176, 0.0], [0.0, 0.786029, 21.322806]], "positions": [[0.748945, 2.529103, 16.63298], [1.432592, 4.841778, 16.654442], [-1.415454, 6.593714, 17.70303], [-0.709392, 8.949155, 17.702504], [-3.558651, 5.961924, 18.73738], [1.437788, 3.591512, 18.738404], [2.862693, 5.31266, 19.80586], [-0.704744, 7.654816, 19.790516], [0.720287, 4.658153, 20.83576], [-2.84626, 7.006303, 20.835642], [2.859751, 3.222319, 0.566263], [-0.704208, 5.581003, 0.56932], [0.71613, 2.573722, 1.602804], [-2.841807, 4.927716, 1.601834], [-1.427409, 6.639522, 2.663968], [3.580515, 4.276564, 2.660345], [0.705189, 1.295506, 3.689185], [1.446528, 3.65185, 3.689457], [-1.412327, 5.367011, 4.780387], [-0.717292, 7.723235, 4.778537], [3.655529, 5.546619, 15.631274], [-1.392153, 7.919973, 15.598963], [0.672528, 3.651218, 14.432302], [-2.794209, 6.177956, 14.429008], [-1.393626, 7.958273, 13.250113], [-0.767946, 5.567203, 13.218216], [0.751059, 2.557307, 12.228336], [1.430901, 4.870395, 12.203158], [-1.418938, 6.621113, 11.136924], [-0.7078, 8.974976, 11.143933], [0.711222, 1.285026, 10.132505], [1.445514, 3.634875, 10.125743], [-1.400967, 5.357646, 9.024336], [-0.723282, 7.706396, 9.028911], [0.72855, 4.649824, 8.053781], [1.425552, 2.285945, 8.057174], [2.832108, 4.081746, 6.902444], [-0.678302, 6.445063, 6.901773], [1.42506, 2.323514, 5.753387], [-3.555296, 4.67891, 5.754471], [0.704957, 7.304585, 16.687465], [-2.85387, 4.89134, 16.619336], [2.858401, 6.594277, 17.709568], [-0.702651, 4.220547, 17.718698], [0.726787, 5.952648, 18.742461], [1.434607, 8.307801, 18.742469], [-1.416971, 5.31598, 19.799785], [-0.704952, 2.940364, 19.797071], [0.719248, 9.378001, 20.839651], [1.433488, 7.009428, 20.834962], [-1.420676, 3.226792, 0.566868], [-0.706206, 0.862627, 0.568703], [0.717416, 7.290935, 1.60313], [1.437708, 4.925438, 1.598695], [-1.427569, 1.923879, 2.663516], [-0.700131, 4.276344, 2.661967], [0.705959, 6.01062, 3.687459], [-2.834166, 3.652527, 3.68966], [2.869814, 5.364821, 4.778447], [-0.717898, 3.008876, 4.780943], [-0.772334, 5.518631, 15.614473], [-1.378406, 3.245605, 15.64816], [0.768134, 8.633761, 14.426985], [1.459397, 6.150235, 14.429198], [-1.374976, 3.291242, 13.209257], [3.657554, 5.58444, 13.218287], [0.706647, 7.333961, 12.173671], [-2.85301, 4.917984, 12.237719], [2.854983, 6.620731, 11.139041], [-0.700344, 4.245132, 11.123648], [0.716206, 5.993034, 10.124159], [-2.837247, 3.635053, 10.119015], [2.872595, 5.358414, 9.019453], [-0.718628, 2.988356, 9.022917], [-3.557175, 4.662131, 8.056794], [1.422561, 7.012356, 8.056479], [-1.451542, 4.087435, 6.905451], [-0.683541, 1.725367, 6.901699], [1.427016, 7.036571, 5.7511], [0.723479, 4.682472, 5.751291]]}}, {"cell": "(11-22) twin boundary with one Te", "site": "in place of one Co, 0.0 Å from site 1, with like sites only 2.31 Å apart, 11 neighbours at 2.46–2.63 Å and the next at 3.34", "energy_from_the_grain_eV": -0.318, "dft_version": "0.2.0", "k_mesh": [5, 5, 2], "energy_eV": -412381.47023081913, "stress_GPa": [[-1.4075, 0.0518, 0.028], [0.0518, -2.118, 0.1086], [0.028, 0.1086, -2.5865]], "total_site_moment_bohr_magnetons": 149.53, "start_made_by": "relaxation in the learned potential PET-OMat", "start_angstrom": {"symbols": ["Co", "Co", "Co", "Co", "Co", "Co", "Co", "Co", "Co", "Co", "Co", "Co", "Co", "Co", "Co", "Co", "Co", "Co", "Co", "Co", "Co", "Co", "Co", "Co", "Co", "Co", "Co", "Co", "Co", "Co", "Co", "Co", "Co", "Co", "Co", "Co", "Co", "Co", "Co", "Co", "Co", "Co", "Co", "Co", "Co", "Co", "Co", "Co", "Co", "Co", "Co", "Co", "Co", "Co", "Co", "Co", "Co", "Co", "Co", "Co", "Co", "Co", "Co", "Co", "Co", "Co", "Co", "Co", "Co", "Co", "Co", "Co", "Co", "Co", "Co", "Te", "Co", "Co", "Co", "Co"], "cell": [[4.280244, 4.716176, 0.0], [-4.280244, 4.716176, 0.0], [0.0, 0.786029, 21.322806]], "positions": [[0.731424, 2.536038, 16.581456], [1.421313, 4.894808, 16.579928], [-1.428422, 6.606998, 17.670269], [-0.697473, 8.966149, 17.669053], [-3.560713, 5.97012, 18.695639], [1.436997, 3.612623, 18.694071], [2.862317, 5.322155, 19.758692], [-0.703179, 7.681445, 19.756548], [0.725671, 4.667998, 20.793748], [-2.845003, 7.028951, 20.792736], [2.868276, 3.230656, 0.527409], [-0.703098, 5.58991, 0.526364], [0.725446, 2.578685, 1.566331], [-2.840169, 4.94225, 1.560376], [-1.413441, 6.64951, 2.625934], [3.58416, 4.291723, 2.625356], [0.725302, 1.296629, 3.662568], [1.453591, 3.652263, 3.655668], [-1.397443, 5.366024, 4.735638], [-0.708568, 7.725505, 4.748386], [3.564962, 5.582552, 15.600002], [-1.414037, 7.939411, 15.599245], [0.692404, 3.809566, 14.452533], [-2.826749, 6.171253, 14.453934], [-1.413005, 7.924749, 13.297011], [-0.719648, 5.570544, 13.297255], [0.727623, 2.520815, 12.324031], [1.419767, 4.876651, 12.333504], [-1.431203, 6.593794, 11.219758], [-0.69704, 8.960571, 11.228708], [0.718887, 1.269413, 10.213662], [1.447562, 3.613276, 10.210087], [-1.397586, 5.328714, 9.087535], [-0.781657, 7.716678, 9.123306], [0.711317, 4.542583, 8.080629], [1.455246, 2.295542, 8.099456], [2.856608, 4.07756, 6.907551], [-0.74851, 6.401636, 6.864403], [1.440515, 2.334526, 5.75234], [-3.533163, 4.691639, 5.735051], [0.730379, 7.252357, 16.581248], [-2.858889, 4.894442, 16.5802], [2.85136, 6.607288, 17.670854], [-0.697079, 4.249669, 17.668455], [0.719715, 5.969422, 18.695538], [1.436656, 8.32896, 18.694143], [-1.417996, 5.32245, 19.758149], [-0.703633, 2.965352, 19.756704], [0.726112, 9.386224, 20.793636], [1.435046, 7.027903, 20.791531], [-1.413401, 3.231301, 0.528192], [-0.703916, 0.875917, 0.526917], [0.727312, 7.294696, 1.560213], [1.442395, 4.934557, 1.558223], [-1.413887, 1.926906, 2.632105], [-0.69861, 4.28702, 2.621383], [0.716488, 5.999566, 3.635812], [-2.832462, 3.658012, 3.64221], [2.893964, 5.349791, 4.748305], [-0.700272, 3.013093, 4.737804], [-0.716844, 5.581876, 15.598205], [-1.415106, 3.22169, 15.599607], [0.694171, 8.528375, 14.45116], [1.452099, 6.168866, 14.452166], [-1.415503, 3.209686, 13.297162], [3.558752, 5.573279, 13.299888], [0.728889, 7.237797, 12.329262], [-2.864326, 4.882407, 12.325414], [2.847804, 6.593988, 11.22264], [-0.706234, 4.233429, 11.227902], [0.689852, 5.922326, 10.26621], [-2.836883, 3.66915, 10.26025], [2.900956, 5.279086, 9.118383], [-0.651221, 2.975336, 9.133038], [-3.559423, 4.774798, 8.078331], [1.399241, 7.015373, 8.054009], [-1.414763, 4.121501, 6.862479], [-0.59876, 1.733101, 6.846075], [1.438678, 7.03149, 5.616862], [0.743109, 4.671889, 5.738193]]}, "relaxed_by_dft_angstrom": {"symbols": ["Co", "Co", "Co", "Co", "Co", "Co", "Co", "Co", "Co", "Co", "Co", "Co", "Co", "Co", "Co", "Co", "Co", "Co", "Co", "Co", "Co", "Co", "Co", "Co", "Co", "Co", "Co", "Co", "Co", "Co", "Co", "Co", "Co", "Co", "Co", "Co", "Co", "Co", "Co", "Co", "Co", "Co", "Co", "Co", "Co", "Co", "Co", "Co", "Co", "Co", "Co", "Co", "Co", "Co", "Co", "Co", "Co", "Co", "Co", "Co", "Co", "Co", "Co", "Co", "Co", "Co", "Co", "Co", "Co", "Co", "Co", "Co", "Co", "Co", "Co", "Te", "Co", "Co", "Co", "Co"], "cell": [[4.280244, 4.716176, 0.0], [-4.280244, 4.716176, 0.0], [0.0, 0.786029, 21.322806]], "positions": [[0.726362, 2.523199, 16.583216], [1.418642, 4.8827, 16.581278], [-1.435594, 6.596512, 17.668599], [-0.695244, 8.957717, 17.671887], [-3.569363, 5.971213, 18.698068], [1.440502, 3.611894, 18.694451], [2.854265, 5.320907, 19.759785], [-0.703313, 7.678384, 19.756401], [0.715459, 4.664837, 20.787642], [-2.844399, 7.029084, 20.790498], [2.859407, 3.24041, 0.522701], [-0.702503, 5.59824, 0.524428], [0.716984, 2.593365, 1.562388], [-2.844117, 4.958353, 1.556491], [-1.420175, 6.660203, 2.612524], [3.577175, 4.303443, 2.613177], [0.719694, 1.314707, 3.65591], [1.450973, 3.668125, 3.64883], [-1.40604, 5.381415, 4.712237], [-0.715239, 7.741534, 4.741662], [3.562718, 5.570725, 15.606433], [-1.417278, 7.932623, 15.610888], [0.691007, 3.799073, 14.464104], [-2.824481, 6.16361, 14.459398], [-1.410386, 7.918332, 13.309112], [-0.713907, 5.593718, 13.297454], [0.737573, 2.518422, 12.333919], [1.4185, 4.881286, 12.346593], [-1.417202, 6.604995, 11.221664], [-0.699691, 8.97091, 11.247405], [0.729736, 1.238754, 10.232728], [1.441795, 3.595741, 10.223022], [-1.375825, 5.302617, 9.122219], [-0.759049, 7.711501, 9.120796], [0.705964, 4.497487, 8.057074], [1.503246, 2.28048, 8.114988], [2.881252, 4.079658, 6.891104], [-0.748385, 6.385118, 6.861633], [1.44655, 2.365691, 5.763895], [-3.543446, 4.713073, 5.717688], [0.724542, 7.239253, 16.580505], [-2.86065, 4.883259, 16.580522], [2.843199, 6.596623, 17.67163], [-0.695493, 4.240805, 17.671471], [0.710161, 5.969885, 18.697359], [1.43861, 8.329145, 18.695988], [-1.426343, 5.321905, 19.757744], [-0.702859, 2.962186, 19.755314], [0.716969, 9.387508, 20.791182], [1.434387, 7.026479, 20.786923], [-1.424499, 3.237145, 0.520483], [-0.705003, 0.889256, 0.524553], [0.72122, 7.306095, 1.55475], [1.440435, 4.943166, 1.548722], [-1.422215, 1.936686, 2.629833], [-0.7052, 4.289961, 2.60827], [0.710648, 6.007767, 3.627491], [-2.84641, 3.680991, 3.636545], [2.88634, 5.364358, 4.746343], [-0.704327, 3.034552, 4.720336], [-0.717106, 5.56649, 15.601231], [-1.419688, 3.21309, 15.613637], [0.688659, 8.5179, 14.458669], [1.457497, 6.162191, 14.458463], [-1.406404, 3.214552, 13.317474], [3.56579, 5.580938, 13.301588], [0.747307, 7.249039, 12.332926], [-2.852797, 4.885213, 12.334901], [2.859019, 6.591981, 11.231918], [-0.706253, 4.234807, 11.237711], [0.711122, 5.886684, 10.288972], [-2.836105, 3.657191, 10.237697], [2.886129, 5.238006, 9.13741], [-0.644817, 2.947631, 9.144517], [-3.551523, 4.79573, 8.065301], [1.41732, 6.98905, 8.043714], [-1.449221, 4.149889, 6.85499], [-0.589515, 1.759091, 6.84702], [1.437005, 7.047342, 5.583326], [0.740958, 4.67839, 5.723306]]}}, {"cell": "(11-22) twin boundary with one Te", "site": "in place of one Co, 0.0 Å from site 2, with like sites only 2.46 Å apart, 12 neighbours at 2.53–2.64 Å and the next at 3.46", "energy_from_the_grain_eV": -0.008, "dft_version": "0.2.0", "k_mesh": [5, 5, 2], "energy_eV": -412381.15964932117, "stress_GPa": [[-1.4096, 0.0116, 0.0181], [0.0116, -2.1239, -0.2213], [0.0181, -0.2213, -2.5873]], "total_site_moment_bohr_magnetons": 149.43, "start_made_by": "relaxation in the learned potential PET-OMat", "start_angstrom": {"symbols": ["Co", "Co", "Co", "Co", "Co", "Co", "Co", "Co", "Co", "Co", "Co", "Co", "Co", "Co", "Co", "Co", "Co", "Co", "Co", "Co", "Co", "Co", "Co", "Co", "Co", "Co", "Co", "Co", "Co", "Co", "Co", "Co", "Co", "Co", "Co", "Co", "Co", "Co", "Co", "Co", "Co", "Co", "Co", "Co", "Co", "Co", "Co", "Co", "Co", "Co", "Co", "Co", "Co", "Co", "Co", "Co", "Co", "Co", "Co", "Co", "Co", "Co", "Co", "Co", "Co", "Co", "Co", "Co", "Co", "Co", "Co", "Co", "Te", "Co", "Co", "Co", "Co", "Co", "Co", "Co"], "cell": [[4.280244, 4.716176, 0.0], [-4.280244, 4.716176, 0.0], [0.0, 0.786029, 21.322806]], "positions": [[0.73527, 2.52115, 16.586899], [1.42444, 4.881759, 16.585737], [-1.423281, 6.586424, 17.677166], [-0.693332, 8.946788, 17.678324], [-3.556249, 5.950841, 18.701462], [1.440908, 3.593213, 18.699874], [2.866302, 5.301467, 19.765238], [-0.699864, 7.66026, 19.763146], [0.729765, 4.646616, 20.800045], [-2.841539, 7.005975, 20.799132], [2.871384, 3.208542, 0.533289], [-0.700792, 5.566983, 0.531354], [0.729409, 2.554931, 1.570018], [-2.838148, 4.912695, 1.568649], [-1.412249, 6.620306, 2.630207], [3.584769, 4.264354, 2.630493], [0.722092, 1.266618, 3.659964], [1.454233, 3.623032, 3.660109], [-1.395517, 5.339548, 4.745456], [-0.704173, 7.692747, 4.739527], [3.566278, 5.560203, 15.610353], [-1.408519, 7.919728, 15.611659], [0.700908, 3.823806, 14.458182], [-2.824943, 6.175921, 14.457999], [-1.417171, 7.957322, 13.313966], [-0.709912, 5.613892, 13.295473], [0.727815, 2.56029, 12.33618], [1.415889, 4.915901, 12.326493], [-1.438266, 6.637779, 11.215032], [-0.681535, 8.947146, 11.287622], [0.769257, 1.312654, 10.224559], [1.388325, 3.60813, 10.235473], [-1.416812, 5.382508, 9.07961], [-0.708384, 7.651819, 9.078244], [0.644762, 4.675135, 8.029495], [1.42461, 2.360681, 8.077448], [2.863857, 4.024706, 6.808896], [-0.703797, 6.424722, 6.895284], [1.440235, 2.28765, 5.73615], [-3.538188, 4.640171, 5.718655], [0.734054, 7.236586, 16.585546], [-2.853405, 4.878722, 16.585532], [2.85599, 6.587939, 17.679756], [-0.693271, 4.230676, 17.674938], [0.723719, 5.950476, 18.701887], [1.440661, 8.309335, 18.699991], [-1.414116, 5.301213, 19.763936], [-0.699621, 2.94471, 19.763174], [0.730051, 9.362922, 20.799949], [1.438567, 7.00577, 20.798882], [-1.409847, 3.208295, 0.533231], [-0.700043, 0.851585, 0.531685], [0.728207, 7.26879, 1.569403], [1.444546, 4.912192, 1.567619], [-1.410856, 1.905706, 2.62976], [-0.693814, 4.267041, 2.62621], [0.723228, 5.977914, 3.656546], [-2.826455, 3.622798, 3.655128], [2.881835, 5.341873, 4.743244], [-0.71162, 2.988377, 4.73802], [-0.716362, 5.561154, 15.599299], [-1.40673, 3.198528, 15.609092], [0.696742, 8.536087, 14.457652], [1.4601, 6.178667, 14.454496], [-1.408718, 3.264724, 13.30652], [3.565085, 5.606867, 13.310974], [0.73762, 7.277259, 12.332636], [-2.859146, 4.916709, 12.328727], [2.84654, 6.6814, 11.283985], [-0.711873, 4.285929, 11.216825], [0.648239, 6.040462, 10.229672], [-2.846263, 3.665951, 10.197433], [2.865613, 5.374532, 9.031327], [-0.726617, 3.100771, 9.062943], [-3.448663, 4.716099, 8.023096], [1.342973, 7.145648, 8.019976], [-1.436101, 4.080007, 6.89642], [-0.624196, 1.778336, 6.807087], [1.431505, 6.9992, 5.732378], [0.73764, 4.646626, 5.737182]]}, "relaxed_by_dft_angstrom": {"symbols": ["Co", "Co", "Co", "Co", "Co", "Co", "Co", "Co", "Co", "Co", "Co", "Co", "Co", "Co", "Co", "Co", "Co", "Co", "Co", "Co", "Co", "Co", "Co", "Co", "Co", "Co", "Co", "Co", "Co", "Co", "Co", "Co", "Co", "Co", "Co", "Co", "Co", "Co", "Co", "Co", "Co", "Co", "Co", "Co", "Co", "Co", "Co", "Co", "Co", "Co", "Co", "Co", "Co", "Co", "Co", "Co", "Co", "Co", "Co", "Co", "Co", "Co", "Co", "Co", "Co", "Co", "Co", "Co", "Co", "Co", "Co", "Co", "Te", "Co", "Co", "Co", "Co", "Co", "Co", "Co"], "cell": [[4.280244, 4.716176, 0.0], [-4.280244, 4.716176, 0.0], [0.0, 0.786029, 21.322806]], "positions": [[0.734754, 2.503852, 16.58568], [1.429004, 4.865615, 16.586237], [-1.426617, 6.5728, 17.67815], [-0.687747, 8.934493, 17.680205], [-3.560402, 5.946874, 18.703908], [1.446791, 3.587988, 18.702225], [2.862657, 5.293592, 19.765213], [-0.695619, 7.65184, 19.762253], [0.724654, 4.63947, 20.79562], [-2.837991, 6.999923, 20.797059], [2.866071, 3.207843, 0.52944], [-0.696383, 5.567254, 0.526916], [0.723814, 2.558501, 1.567371], [-2.836992, 4.919309, 1.564186], [-1.415833, 6.621895, 2.620148], [3.588256, 4.262919, 2.620295], [0.72311, 1.274369, 3.659952], [1.458329, 3.627888, 3.650715], [-1.399918, 5.345832, 4.737708], [-0.705408, 7.694554, 4.730639], [3.567214, 5.538696, 15.617448], [-1.403981, 7.895755, 15.62154], [0.704358, 3.820117, 14.470378], [-2.819319, 6.166603, 14.474743], [-1.412848, 7.984955, 13.323305], [-0.708851, 5.623948, 13.310608], [0.743372, 2.583661, 12.355303], [1.409052, 4.93502, 12.334488], [-1.43237, 6.636911, 11.233802], [-0.696687, 8.948184, 11.294476], [0.767292, 1.318456, 10.231452], [1.384788, 3.595482, 10.249238], [-1.421726, 5.389729, 9.085302], [-0.720258, 7.644725, 9.105261], [0.648542, 4.686187, 8.020495], [1.418561, 2.378634, 8.084596], [2.887323, 4.00922, 6.823673], [-0.711996, 6.405454, 6.891231], [1.43909, 2.29722, 5.731935], [-3.526617, 4.624528, 5.71806], [0.733785, 7.220206, 16.586563], [-2.850241, 4.861029, 16.590067], [2.852447, 6.575624, 17.679707], [-0.68648, 4.217319, 17.677652], [0.719955, 5.9453, 18.704185], [1.446112, 8.303842, 18.702956], [-1.418419, 5.293575, 19.763793], [-0.695118, 2.936648, 19.763107], [0.725799, 9.357457, 20.797424], [1.442735, 6.999415, 20.794248], [-1.415614, 3.209337, 0.530987], [-0.697057, 0.853006, 0.528967], [0.72498, 7.271055, 1.561126], [1.447047, 4.913149, 1.557957], [-1.41466, 1.901041, 2.627786], [-0.692833, 4.265212, 2.615701], [0.720031, 5.975664, 3.640886], [-2.831138, 3.625125, 3.636216], [2.88873, 5.344152, 4.743504], [-0.718245, 2.996925, 4.721687], [-0.71211, 5.53649, 15.60952], [-1.405894, 3.17719, 15.616715], [0.698896, 8.535333, 14.466458], [1.463773, 6.179175, 14.464382], [-1.408146, 3.288244, 13.312742], [3.56946, 5.626871, 13.317954], [0.73011, 7.300266, 12.33131], [-2.859796, 4.928856, 12.336998], [2.851706, 6.692419, 11.294552], [-0.7112, 4.293297, 11.21854], [0.651833, 6.047994, 10.21593], [-2.849412, 3.665278, 10.21275], [2.85458, 5.384463, 9.049948], [-0.736371, 3.101345, 9.047733], [-3.462129, 4.742725, 8.02819], [1.342736, 7.209079, 7.975445], [-1.424873, 4.082453, 6.883679], [-0.625637, 1.788151, 6.792449], [1.422252, 6.982783, 5.69935], [0.741968, 4.644499, 5.724602]]}}, {"cell": "clean (10-13) twin boundary", "dft_version": "0.2.0", "k_mesh": [5, 4, 2], "energy_eV": -492624.10364061885, "stress_GPa": [[1.2645, -0.041, 0.0491], [-0.041, -0.2056, 0.6245], [0.0491, 0.6245, -1.3736]], "total_site_moment_bohr_magnetons": 182.85, "start_made_by": "relaxation in the learned potential PET-OMat", "start_angstrom": {"symbols": ["Co", "Co", "Co", "Co", "Co", "Co", "Co", "Co", "Co", "Co", "Co", "Co", "Co", "Co", "Co", "Co", "Co", "Co", "Co", "Co", "Co", "Co", "Co", "Co", "Co", "Co", "Co", "Co", "Co", "Co", "Co", "Co", "Co", "Co", "Co", "Co", "Co", "Co", "Co", "Co", "Co", "Co", "Co", "Co", "Co", "Co", "Co", "Co", "Co", "Co", "Co", "Co", "Co", "Co", "Co", "Co", "Co", "Co", "Co", "Co", "Co", "Co", "Co", "Co", "Co", "Co", "Co", "Co", "Co", "Co", "Co", "Co", "Co", "Co", "Co", "Co", "Co", "Co", "Co", "Co", "Co", "Co", "Co", "Co", "Co", "Co", "Co", "Co", "Co", "Co", "Co", "Co", "Co", "Co", "Co", "Co"], "cell": [[7.4136, -0.0, -0.0], [-1.2356, 7.573413, -0.0], [-1.215007, 3.408036, 18.323157]], "positions": [[-0.071308, 6.622977, 14.481164], [2.400143, 10.134631, 14.23582], [1.165683, 8.470798, 15.61734], [-0.070311, 4.372035, 15.399248], [2.402095, 10.296046, 16.721732], [1.16606, 6.199172, 16.549107], [-0.068477, 4.54036, 17.865821], [-0.068237, 8.03134, 17.679883], [2.383431, 2.960263, 0.669732], [2.383671, 6.451243, 0.483794], [1.149134, 4.792431, 1.800508], [-0.086902, 0.695556, 1.627882], [2.385504, 6.619567, 2.950367], [1.149511, 2.520805, 2.732275], [-0.084949, 0.856972, 4.113794], [2.386501, 4.368625, 3.86845], [3.635179, 8.303129, 13.210129], [1.162331, 4.779273, 13.293184], [-0.075213, 2.949952, 12.064503], [-0.074289, 6.498415, 12.054003], [1.15883, 4.775444, 10.830948], [1.159183, 8.288173, 10.879035], [2.392717, 6.615387, 9.615849], [1.15929, 2.550564, 9.904503], [1.155904, 8.441039, 8.445111], [-0.077523, 4.376215, 8.733765], [1.156011, 2.70343, 7.470579], [1.156364, 6.216159, 7.518666], [2.389483, 4.493188, 6.295611], [2.390407, 8.041651, 6.285111], [1.152863, 6.21233, 5.05643], [1.151215, 2.688474, 5.139485], [2.399892, 6.622977, 14.481164], [4.871343, 10.134631, 14.23582], [3.636883, 8.470798, 15.61734], [2.400889, 4.372035, 15.399248], [4.873295, 10.296046, 16.721732], [3.63726, 6.199172, 16.549107], [2.402723, 4.54036, 17.865821], [2.402963, 8.03134, 17.679883], [4.854631, 2.960263, 0.669732], [4.854871, 6.451243, 0.483794], [3.620334, 4.792431, 1.800508], [2.384298, 0.695556, 1.627882], [4.856704, 6.619567, 2.950367], [3.620711, 2.520805, 2.732275], [2.386251, 0.856972, 4.113794], [4.857701, 4.368625, 3.86845], [-1.307221, 8.303129, 13.210129], [3.633531, 4.779273, 13.293184], [2.395987, 2.949952, 12.064503], [2.396911, 6.498415, 12.054003], [3.63003, 4.775444, 10.830948], [3.630383, 8.288173, 10.879035], [4.863917, 6.615387, 9.615849], [3.63049, 2.550564, 9.904503], [3.627104, 8.441039, 8.445111], [2.393677, 4.376215, 8.733765], [3.627211, 2.70343, 7.470579], [3.627564, 6.216159, 7.518666], [4.860683, 4.493188, 6.295611], [4.861607, 8.041651, 6.285111], [3.624063, 6.21233, 5.05643], [3.622415, 2.688474, 5.139485], [4.871092, 6.622977, 14.481164], [-0.071057, 10.134631, 14.23582], [-1.305517, 8.470798, 15.61734], [4.872089, 4.372035, 15.399248], [-0.069105, 10.296046, 16.721732], [-1.30514, 6.199172, 16.549107], [4.873923, 4.54036, 17.865821], [4.874163, 8.03134, 17.679883], [-0.087769, 2.960263, 0.669732], [-0.087529, 6.451243, 0.483794], [6.091534, 4.792431, 1.800508], [4.855498, 0.695556, 1.627882], [-0.085696, 6.619567, 2.950367], [6.091911, 2.520805, 2.732275], [4.857451, 0.856972, 4.113794], [-0.084699, 4.368625, 3.86845], [1.163979, 8.303129, 13.210129], [6.104731, 4.779273, 13.293184], [4.867187, 2.949952, 12.064503], [4.868111, 6.498415, 12.054003], [6.10123, 4.775444, 10.830948], [-1.312017, 8.288173, 10.879035], [-0.078483, 6.615387, 9.615849], [6.10169, 2.550564, 9.904503], [-1.315296, 8.441039, 8.445111], [4.864877, 4.376215, 8.733765], [6.098411, 2.70343, 7.470579], [6.098764, 6.216159, 7.518666], [-0.081717, 4.493188, 6.295611], [-0.080793, 8.041651, 6.285111], [6.095263, 6.21233, 5.05643], [6.093615, 2.688474, 5.139485]]}, "relaxed_by_dft_angstrom": {"symbols": ["Co", "Co", "Co", "Co", "Co", "Co", "Co", "Co", "Co", "Co", "Co", "Co", "Co", "Co", "Co", "Co", "Co", "Co", "Co", "Co", "Co", "Co", "Co", "Co", "Co", "Co", "Co", "Co", "Co", "Co", "Co", "Co", "Co", "Co", "Co", "Co", "Co", "Co", "Co", "Co", "Co", "Co", "Co", "Co", "Co", "Co", "Co", "Co", "Co", "Co", "Co", "Co", "Co", "Co", "Co", "Co", "Co", "Co", "Co", "Co", "Co", "Co", "Co", "Co", "Co", "Co", "Co", "Co", "Co", "Co", "Co", "Co", "Co", "Co", "Co", "Co", "Co", "Co", "Co", "Co", "Co", "Co", "Co", "Co", "Co", "Co", "Co", "Co", "Co", "Co", "Co", "Co", "Co", "Co", "Co", "Co"], "cell": [[7.4136, 0.0, 0.0], [-1.2356, 7.573413, 0.0], [-1.215007, 3.408036, 18.323157]], "positions": [[-0.06932, 6.64885, 14.47396], [2.400984, 10.188951, 14.239893], [1.166637, 8.493924, 15.610114], [-0.069882, 4.396785, 15.414468], [2.402877, 10.306472, 16.720107], [1.166482, 6.215333, 16.553379], [-0.067511, 4.54457, 17.866509], [-0.068581, 8.035026, 17.674411], [2.383775, 2.956576, 0.675203], [2.382705, 6.447033, 0.483105], [1.148712, 4.776269, 1.796236], [-0.087683, 0.68513, 1.629508], [2.385076, 6.594818, 2.935146], [1.148557, 2.497679, 2.739501], [-0.08579, 0.802652, 4.109722], [2.384514, 4.342753, 3.875654], [3.637808, 8.35349, 13.205769], [1.164238, 4.825351, 13.292336], [-0.073833, 2.960245, 12.063854], [-0.073758, 6.544958, 12.053278], [1.159217, 4.806254, 10.841246], [1.15712, 8.32475, 10.874947], [2.392562, 6.612077, 9.636264], [1.158405, 2.586865, 9.895426], [1.156789, 8.404738, 8.454189], [-0.077368, 4.379525, 8.713351], [1.158074, 2.666853, 7.474667], [1.155977, 6.185349, 7.508368], [2.388952, 4.446644, 6.296336], [2.389027, 8.031358, 6.285761], [1.150956, 6.166251, 5.057279], [1.148586, 2.638112, 5.143846], [2.40188, 6.64885, 14.47396], [4.872184, 10.188951, 14.239893], [3.637837, 8.493924, 15.610114], [2.401318, 4.396785, 15.414468], [4.874077, 10.306472, 16.720107], [3.637682, 6.215333, 16.553379], [2.403689, 4.54457, 17.866509], [2.402619, 8.035026, 17.674411], [4.854975, 2.956576, 0.675203], [4.853905, 6.447033, 0.483105], [3.619912, 4.776269, 1.796236], [2.383517, 0.68513, 1.629508], [4.856276, 6.594818, 2.935146], [3.619757, 2.497679, 2.739501], [2.38541, 0.802652, 4.109722], [4.855714, 4.342753, 3.875654], [-1.304592, 8.35349, 13.205769], [3.635438, 4.825351, 13.292336], [2.397367, 2.960245, 12.063854], [2.397442, 6.544958, 12.053278], [3.630417, 4.806254, 10.841246], [3.62832, 8.32475, 10.874947], [4.863762, 6.612077, 9.636264], [3.629605, 2.586865, 9.895426], [3.627989, 8.404738, 8.454189], [2.393832, 4.379525, 8.713351], [3.629274, 2.666853, 7.474667], [3.627177, 6.185349, 7.508368], [4.860152, 4.446644, 6.296336], [4.860227, 8.031358, 6.285761], [3.622156, 6.166251, 5.057279], [3.619786, 2.638112, 5.143846], [4.87308, 6.64885, 14.47396], [-0.070216, 10.188951, 14.239893], [-1.304563, 8.493924, 15.610114], [4.872518, 4.396785, 15.414468], [-0.068323, 10.306472, 16.720107], [-1.304718, 6.215333, 16.553379], [4.874889, 4.54457, 17.866509], [4.873819, 8.035026, 17.674411], [-0.087425, 2.956576, 0.675203], [-0.088495, 6.447033, 0.483105], [6.091112, 4.776269, 1.796236], [4.854717, 0.68513, 1.629508], [-0.086124, 6.594818, 2.935146], [6.090957, 2.497679, 2.739501], [4.85661, 0.802652, 4.109722], [-0.086686, 4.342753, 3.875654], [1.166608, 8.35349, 13.205769], [6.106638, 4.825351, 13.292336], [4.868567, 2.960245, 12.063854], [4.868642, 6.544958, 12.053278], [6.101617, 4.806254, 10.841246], [-1.31408, 8.32475, 10.874947], [-0.078638, 6.612077, 9.636264], [6.100805, 2.586865, 9.895426], [-1.314411, 8.404738, 8.454189], [4.865032, 4.379525, 8.713351], [6.100474, 2.666853, 7.474667], [6.098377, 6.185349, 7.508368], [-0.082248, 4.446644, 6.296336], [-0.082173, 8.031358, 6.285761], [6.093356, 6.166251, 5.057279], [6.090986, 2.638112, 5.143846]]}}, {"cell": "(10-13) twin boundary with one Te", "site": "in place of one Co, 0.0 Å from site 4, with like sites only 2.47 Å apart, 12 neighbours at 2.57–2.65 Å and the next at 3.51", "energy_from_the_grain_eV": -0.473, "dft_version": "0.2.0", "k_mesh": [5, 4, 2], "energy_eV": -494486.2005998995, "stress_GPa": [[-1.2989, -0.0012, 0.0363], [-0.0012, -1.793, 0.712], [0.0363, 0.712, -3.6314]], "total_site_moment_bohr_magnetons": 179.64, "start_made_by": "relaxation in the learned potential PET-OMat", "start_angstrom": {"symbols": ["Co", "Co", "Co", "Co", "Co", "Co", "Co", "Co", "Co", "Co", "Co", "Co", "Co", "Co", "Co", "Co", "Co", "Co", "Co", "Co", "Co", "Co", "Co", "Co", "Co", "Co", "Co", "Co", "Co", "Te", "Co", "Co", "Co", "Co", "Co", "Co", "Co", "Co", "Co", "Co", "Co", "Co", "Co", "Co", "Co", "Co", "Co", "Co", "Co", "Co", "Co", "Co", "Co", "Co", "Co", "Co", "Co", "Co", "Co", "Co", "Co", "Co", "Co", "Co", "Co", "Co", "Co", "Co", "Co", "Co", "Co", "Co", "Co", "Co", "Co", "Co", "Co", "Co", "Co", "Co", "Co", "Co", "Co", "Co", "Co", "Co", "Co", "Co", "Co", "Co", "Co", "Co", "Co", "Co", "Co", "Co"], "cell": [[7.4136, 0.0, 0.0], [-1.2356, 7.573413, 0.0], [-1.215007, 3.408036, 18.323157]], "positions": [[-0.06605, 6.656691, 14.484849], [2.404023, 10.196234, 14.252564], [1.169068, 8.500971, 15.620219], [-0.067289, 4.40328, 15.420605], [2.404687, 10.313271, 16.721737], [1.168555, 6.220692, 16.554478], [-0.067486, 4.549664, 17.859939], [-0.067696, 8.040023, 17.67038], [2.382718, 2.963018, 0.664254], [2.383446, 6.450364, 0.473493], [1.147248, 4.78198, 1.781541], [-0.085656, 0.690781, 1.618586], [2.385297, 6.592433, 2.914631], [1.141262, 2.506876, 2.722649], [-0.083886, 0.792027, 4.101342], [2.375482, 4.342383, 3.852272], [3.642771, 8.359032, 13.232992], [1.165847, 4.832357, 13.308133], [-0.072908, 2.966784, 12.084839], [-0.073967, 6.549968, 12.074093], [1.15796, 4.81502, 10.86449], [1.15098, 8.331537, 10.914389], [2.391562, 6.616448, 9.665065], [1.149978, 2.596576, 9.919684], [1.121394, 8.443283, 8.566928], [-0.079675, 4.380465, 8.729482], [1.14904, 2.672892, 7.486403], [1.117521, 6.126311, 7.570112], [2.381503, 4.445058, 6.300411], [2.391506, 8.072906, 6.293738], [1.112909, 6.105287, 5.003213], [1.138374, 2.640684, 5.139019], [2.405598, 6.65405, 14.487144], [4.875452, 10.195332, 14.250966], [3.639667, 8.500627, 15.62012], [2.403537, 4.402291, 15.42002], [4.876249, 10.312026, 16.719156], [3.641198, 6.220189, 16.554035], [2.40514, 4.552125, 17.858125], [2.40472, 8.038584, 17.672316], [4.858249, 2.962496, 0.662701], [4.857509, 6.449829, 0.472596], [3.620943, 4.784005, 1.781452], [2.383295, 0.687201, 1.605731], [4.863306, 6.595438, 2.910437], [3.622588, 2.504583, 2.712465], [2.352223, 0.831712, 4.006134], [4.866912, 4.351048, 3.857244], [-1.299057, 8.36161, 13.214927], [3.637981, 4.832201, 13.307661], [2.396446, 2.96983, 12.084604], [2.397742, 6.549908, 12.074071], [3.630952, 4.818089, 10.864858], [3.625971, 8.331366, 10.916354], [4.868467, 6.616719, 9.668076], [3.630155, 2.595131, 9.92977], [3.6633, 8.440794, 8.566218], [2.383654, 4.38329, 8.746742], [3.627903, 2.759472, 7.545015], [3.663362, 6.118353, 7.569581], [4.874154, 4.431393, 6.299564], [4.945518, 8.009776, 6.288961], [3.658291, 6.097763, 5.00437], [3.618531, 2.731727, 5.08287], [4.877928, 6.656338, 14.48509], [-0.067351, 10.195357, 14.251114], [-1.302097, 8.501157, 15.613491], [4.875018, 4.403135, 15.420402], [-0.066724, 10.312912, 16.72049], [-1.301668, 6.221576, 16.552842], [4.879129, 4.549434, 17.860021], [4.876945, 8.039006, 17.669068], [-0.086067, 2.960669, 0.662183], [-0.088816, 6.450572, 0.472401], [6.093111, 4.775404, 1.780315], [4.856663, 0.686688, 1.60447], [-0.092292, 6.591757, 2.911399], [6.097973, 2.499639, 2.72021], [4.890069, 0.828721, 4.006959], [-0.088551, 4.341773, 3.866674], [1.173467, 8.359815, 13.232056], [6.109289, 4.832115, 13.308816], [4.870556, 2.968959, 12.085649], [4.87126, 6.550143, 12.073963], [6.10258, 4.808585, 10.865311], [-1.316094, 8.330471, 10.889453], [-0.085506, 6.611398, 9.667744], [6.105686, 2.589108, 9.920756], [-1.312285, 8.395657, 8.466715], [4.876441, 4.390565, 8.739805], [6.109571, 2.667395, 7.488569], [6.098621, 6.169698, 7.52739], [-0.08922, 4.437423, 6.298992], [-0.165383, 8.014812, 6.286742], [6.093359, 6.150596, 5.045879], [6.100659, 2.635843, 5.134487]]}, "relaxed_by_dft_angstrom": {"symbols": ["Co", "Co", "Co", "Co", "Co", "Co", "Co", "Co", "Co", "Co", "Co", "Co", "Co", "Co", "Co", "Co", "Co", "Co", "Co", "Co", "Co", "Co", "Co", "Co", "Co", "Co", "Co", "Co", "Co", "Te", "Co", "Co", "Co", "Co", "Co", "Co", "Co", "Co", "Co", "Co", "Co", "Co", "Co", "Co", "Co", "Co", "Co", "Co", "Co", "Co", "Co", "Co", "Co", "Co", "Co", "Co", "Co", "Co", "Co", "Co", "Co", "Co", "Co", "Co", "Co", "Co", "Co", "Co", "Co", "Co", "Co", "Co", "Co", "Co", "Co", "Co", "Co", "Co", "Co", "Co", "Co", "Co", "Co", "Co", "Co", "Co", "Co", "Co", "Co", "Co", "Co", "Co", "Co", "Co", "Co", "Co"], "cell": [[7.4136, 0.0, 0.0], [-1.2356, 7.573413, 0.0], [-1.215007, 3.408036, 18.323157]], "positions": [[-0.065665, 6.649597, 14.481938], [2.404988, 10.187485, 14.261592], [1.169289, 8.500837, 15.613423], [-0.067332, 4.398831, 15.423031], [2.405517, 10.313375, 16.718037], [1.168615, 6.213856, 16.559123], [-0.066725, 4.55052, 17.85207], [-0.067764, 8.036818, 17.674785], [2.381118, 2.968502, 0.652118], [2.383018, 6.443746, 0.478936], [1.148195, 4.785781, 1.774749], [-0.08609, 0.687551, 1.623295], [2.387716, 6.606236, 2.909905], [1.14355, 2.50056, 2.726654], [-0.083407, 0.811052, 4.089262], [2.380644, 4.335324, 3.855887], [3.644158, 8.345037, 13.244241], [1.165663, 4.818194, 13.298286], [-0.072597, 2.950751, 12.085873], [-0.075137, 6.536206, 12.076106], [1.15659, 4.800687, 10.869105], [1.149006, 8.320856, 10.919929], [2.391989, 6.625406, 9.666199], [1.149822, 2.584083, 9.911182], [1.124909, 8.475308, 8.579127], [-0.081607, 4.380414, 8.734665], [1.143278, 2.693079, 7.48547], [1.114467, 6.138808, 7.559403], [2.378482, 4.464879, 6.299223], [2.388086, 8.029125, 6.294214], [1.114244, 6.116209, 5.011523], [1.135434, 2.661058, 5.136326], [2.4063, 6.645807, 14.484815], [4.877999, 10.187492, 14.255688], [3.639588, 8.501505, 15.614296], [2.403817, 4.395707, 15.423477], [4.8771, 10.312933, 16.711193], [3.641163, 6.213428, 16.560065], [2.405806, 4.55798, 17.84502], [2.40502, 8.030731, 17.679402], [4.859993, 2.966946, 0.652314], [4.860081, 6.444929, 0.476477], [3.622612, 4.792447, 1.7722], [2.383849, 0.679568, 1.611187], [4.863451, 6.601115, 2.908694], [3.622111, 2.502278, 2.708323], [2.356943, 0.859333, 4.005527], [4.867037, 4.343778, 3.861376], [-1.296803, 8.350066, 13.220601], [3.639312, 4.818164, 13.298303], [2.395918, 2.958457, 12.090209], [2.395721, 6.531322, 12.077255], [3.630582, 4.812318, 10.874014], [3.623388, 8.32086, 10.923441], [4.862451, 6.61646, 9.664997], [3.626243, 2.595494, 9.940171], [3.656262, 8.47278, 8.579765], [2.386474, 4.378456, 8.741247], [3.62591, 2.761832, 7.541936], [3.665094, 6.134912, 7.557834], [4.878363, 4.453343, 6.297852], [4.954031, 8.012448, 6.290865], [3.659537, 6.111052, 5.013471], [3.621111, 2.743294, 5.082909], [4.878236, 6.648174, 14.482275], [-0.068189, 10.186826, 14.258218], [-1.301826, 8.497887, 15.607838], [4.875031, 4.397542, 15.425153], [-0.066391, 10.313291, 16.714634], [-1.301746, 6.214081, 16.560556], [4.879135, 4.550831, 17.852117], [4.878373, 8.035567, 17.673235], [-0.084652, 2.964217, 0.650974], [-0.088786, 6.448251, 0.473527], [6.094037, 4.783591, 1.772256], [4.857358, 0.678308, 1.611016], [-0.092112, 6.598733, 2.907173], [6.098617, 2.496715, 2.725938], [4.885976, 0.856144, 4.00558], [-0.087869, 4.342833, 3.862412], [1.175702, 8.347965, 13.241412], [6.111116, 4.817856, 13.298588], [4.871086, 2.955598, 12.091653], [4.873364, 6.535062, 12.077794], [6.099878, 4.80044, 10.870449], [-1.320959, 8.316846, 10.88938], [-0.085146, 6.614689, 9.665206], [6.101133, 2.580486, 9.912072], [-1.314307, 8.412732, 8.471201], [4.871548, 4.383044, 8.734974], [6.114353, 2.683466, 7.48407], [6.097901, 6.175218, 7.522796], [-0.088872, 4.458284, 6.296828], [-0.181221, 8.022567, 6.291395], [6.095084, 6.163246, 5.05378], [6.109975, 2.653073, 5.135167]]}}, {"cell": "(10-13) twin boundary with one Te", "site": "in place of one Co, 0.1 Å from site 1, with like sites only 2.33 Å apart, 11 neighbours at 2.45–2.60 Å and the next at 3.37", "energy_from_the_grain_eV": -0.171, "dft_version": "0.2.0", "k_mesh": [5, 4, 2], "energy_eV": -494485.92154444294, "stress_GPa": [[-0.8399, -0.0062, 0.0329], [-0.0062, -2.3034, 0.6938], [0.0329, 0.6938, -3.0737]], "total_site_moment_bohr_magnetons": 179.22, "start_made_by": "relaxation in the learned potential PET-OMat", "start_angstrom": {"symbols": ["Co", "Co", "Co", "Co", "Co", "Co", "Co", "Co", "Co", "Co", "Co", "Co", "Co", "Co", "Co", "Co", "Co", "Co", "Co", "Co", "Co", "Co", "Co", "Co", "Co", "Co", "Co", "Co", "Co", "Co", "Co", "Co", "Co", "Co", "Co", "Co", "Co", "Co", "Co", "Co", "Co", "Co", "Co", "Co", "Co", "Co", "Co", "Co", "Co", "Co", "Co", "Co", "Co", "Co", "Co", "Co", "Co", "Co", "Co", "Co", "Co", "Co", "Co", "Co", "Co", "Co", "Co", "Co", "Co", "Co", "Co", "Co", "Co", "Co", "Co", "Co", "Co", "Co", "Co", "Co", "Co", "Co", "Co", "Co", "Co", "Co", "Co", "Co", "Co", "Co", "Te", "Co", "Co", "Co", "Co", "Co"], "cell": [[7.4136, 0.0, 0.0], [-1.2356, 7.573413, 0.0], [-1.215007, 3.408036, 18.323157]], "positions": [[-0.064238, 6.658588, 14.489154], [2.402534, 10.195571, 14.257715], [1.168992, 8.502065, 15.618727], [-0.067176, 4.404759, 15.426997], [2.404776, 10.314762, 16.725491], [1.169696, 6.223047, 16.560327], [-0.064549, 4.551675, 17.867612], [-0.064939, 8.04236, 17.673729], [2.385069, 2.962195, 0.674462], [2.383079, 6.454783, 0.47839], [1.153135, 4.782016, 1.784548], [-0.083906, 0.689568, 1.61881], [2.383599, 6.596868, 2.921998], [1.147977, 2.502408, 2.734654], [-0.081934, 0.801326, 4.097251], [2.381507, 4.342191, 3.86998], [3.64456, 8.361298, 13.22662], [1.167305, 4.834075, 13.316417], [-0.069833, 2.971696, 12.095724], [-0.069108, 6.549847, 12.077144], [1.162652, 4.804135, 10.876331], [1.154487, 8.327516, 10.892612], [2.390884, 6.605746, 9.661599], [1.163846, 2.586979, 9.919315], [1.159182, 8.38878, 8.471463], [-0.039093, 4.430745, 8.773022], [1.253619, 2.66494, 7.48846], [1.159127, 6.190596, 7.516491], [2.38621, 4.45287, 6.298986], [2.382191, 8.027961, 6.279864], [1.157197, 6.177754, 5.048411], [1.154089, 2.636669, 5.136617], [2.405409, 6.659761, 14.488525], [4.87533, 10.196661, 14.258209], [3.639845, 8.502887, 15.620823], [2.404027, 4.405618, 15.426438], [4.875883, 10.31482, 16.727056], [3.640515, 6.222373, 16.558316], [2.405114, 4.551931, 17.866955], [2.403508, 8.042931, 17.674322], [4.851013, 2.96615, 0.666634], [4.853958, 6.454043, 0.479095], [3.615557, 4.782566, 1.785714], [2.385931, 0.692973, 1.624607], [4.856234, 6.605076, 2.920168], [3.62189, 2.503646, 2.735362], [2.385238, 0.809004, 4.098131], [4.84944, 4.356989, 3.840745], [-1.298502, 8.359903, 13.22874], [3.636987, 4.834316, 13.315404], [2.398637, 2.967516, 12.082444], [2.396221, 6.548993, 12.075335], [3.627168, 4.811914, 10.871916], [3.618826, 8.324479, 10.905217], [4.860552, 6.620277, 9.659234], [3.620812, 2.590944, 9.920285], [3.569713, 8.333227, 8.500788], [2.391711, 4.402189, 8.742492], [3.536935, 2.672378, 7.490549], [3.620664, 6.171232, 7.51618], [4.811508, 4.503622, 6.233176], [4.860403, 7.915948, 6.223065], [3.607823, 6.163047, 5.037432], [3.611527, 2.639752, 5.136595], [4.87698, 6.658162, 14.489854], [-0.065305, 10.195699, 14.257225], [-1.301985, 8.502954, 15.621644], [4.875055, 4.404644, 15.42653], [-0.065972, 10.314239, 16.724825], [-1.301324, 6.222078, 16.558111], [4.87663, 4.553617, 17.868215], [4.875798, 8.041138, 17.673244], [-0.081321, 2.966148, 0.666006], [-0.085112, 6.45342, 0.478494], [6.09186, 4.787129, 1.778247], [4.852622, 0.689295, 1.620553], [-0.083127, 6.603889, 2.919835], [6.092228, 2.496696, 2.697858], [4.8528, 0.802217, 4.096101], [-0.078844, 4.355877, 3.841403], [1.17231, 8.362058, 13.219104], [6.109009, 4.834553, 13.315587], [4.865312, 2.972853, 12.095738], [4.868091, 6.551321, 12.077521], [6.102065, 4.821175, 10.868413], [-1.315292, 8.323605, 10.907687], [-0.078555, 6.612674, 9.660646], [6.0999, 2.595349, 10.022739], [-1.255256, 8.326584, 8.498812], [4.830606, 4.432688, 8.773869], [6.102165, 2.620075, 7.444246], [6.099289, 6.160566, 7.510507], [-0.029882, 4.503522, 6.235825], [-0.078202, 8.01639, 6.280505], [6.10106, 6.159326, 5.030413], [6.090341, 2.668082, 5.001652]]}, "relaxed_by_dft_angstrom": {"symbols": ["Co", "Co", "Co", "Co", "Co", "Co", "Co", "Co", "Co", "Co", "Co", "Co", "Co", "Co", "Co", "Co", "Co", "Co", "Co", "Co", "Co", "Co", "Co", "Co", "Co", "Co", "Co", "Co", "Co", "Co", "Co", "Co", "Co", "Co", "Co", "Co", "Co", "Co", "Co", "Co", "Co", "Co", "Co", "Co", "Co", "Co", "Co", "Co", "Co", "Co", "Co", "Co", "Co", "Co", "Co", "Co", "Co", "Co", "Co", "Co", "Co", "Co", "Co", "Co", "Co", "Co", "Co", "Co", "Co", "Co", "Co", "Co", "Co", "Co", "Co", "Co", "Co", "Co", "Co", "Co", "Co", "Co", "Co", "Co", "Co", "Co", "Co", "Co", "Co", "Co", "Te", "Co", "Co", "Co", "Co", "Co"], "cell": [[7.4136, 0.0, 0.0], [-1.2356, 7.573413, 0.0], [-1.215007, 3.408036, 18.323157]], "positions": [[-0.064086, 6.653322, 14.485174], [2.403643, 10.1902, 14.255228], [1.168717, 8.498681, 15.61452], [-0.067063, 4.400394, 15.425938], [2.404983, 10.312758, 16.721425], [1.168694, 6.22043, 16.560523], [-0.064433, 4.549827, 17.864167], [-0.064847, 8.040239, 17.674344], [2.384859, 2.959508, 0.671677], [2.38346, 6.455784, 0.480265], [1.155722, 4.784811, 1.777093], [-0.082766, 0.687219, 1.620156], [2.385142, 6.600578, 2.920225], [1.148193, 2.508595, 2.733488], [-0.080414, 0.820631, 4.096466], [2.38218, 4.347543, 3.869287], [3.645145, 8.349536, 13.231256], [1.169681, 4.825067, 13.314576], [-0.068854, 2.96195, 12.08848], [-0.066888, 6.541959, 12.073611], [1.163664, 4.788774, 10.878243], [1.150975, 8.320232, 10.886309], [2.389486, 6.601809, 9.660434], [1.160898, 2.580662, 9.921706], [1.159888, 8.393621, 8.465577], [-0.052031, 4.430877, 8.78999], [1.256283, 2.674377, 7.488368], [1.159092, 6.206555, 7.516083], [2.38643, 4.478893, 6.294533], [2.375758, 8.035471, 6.28342], [1.156853, 6.184149, 5.047545], [1.166662, 2.645952, 5.147247], [2.404906, 6.652875, 14.485494], [4.876012, 10.19017, 14.257427], [3.639411, 8.498384, 15.620111], [2.404023, 4.400587, 15.428331], [4.875841, 10.311512, 16.72645], [3.640547, 6.218213, 16.556477], [2.404242, 4.551585, 17.863885], [2.403149, 8.040828, 17.674098], [4.849132, 2.969842, 0.660651], [4.853765, 6.451177, 0.485179], [3.614552, 4.786663, 1.778189], [2.385687, 0.69683, 1.627172], [4.857514, 6.607916, 2.927412], [3.622604, 2.510975, 2.732253], [2.384835, 0.816354, 4.103394], [4.849274, 4.360943, 3.842746], [-1.296715, 8.34958, 13.229085], [3.635623, 4.827433, 13.313606], [2.398989, 2.961877, 12.082434], [2.394338, 6.542995, 12.074429], [3.624566, 4.801172, 10.873323], [3.616055, 8.315117, 10.90773], [4.856273, 6.601801, 9.657695], [3.621097, 2.58729, 9.924658], [3.565532, 8.345055, 8.503353], [2.38918, 4.408958, 8.740515], [3.53631, 2.686178, 7.490791], [3.622326, 6.193561, 7.522297], [4.804379, 4.509485, 6.238806], [4.861773, 7.90787, 6.221219], [3.609015, 6.178463, 5.042398], [3.601331, 2.650422, 5.144071], [4.877443, 6.652433, 14.489252], [-0.065954, 10.189157, 14.255318], [-1.302366, 8.49844, 15.619536], [4.874589, 4.398229, 15.427983], [-0.065923, 10.3129, 16.720151], [-1.301446, 6.218737, 16.557336], [4.877005, 4.552178, 17.868998], [4.876202, 8.038715, 17.672275], [-0.079331, 2.968725, 0.661084], [-0.084249, 6.450293, 0.483249], [6.091867, 4.788217, 1.780523], [4.85143, 0.690417, 1.619062], [-0.084694, 6.606898, 2.923556], [6.091828, 2.492905, 2.692222], [4.850443, 0.817299, 4.096661], [-0.077627, 4.358057, 3.842191], [1.173463, 8.353781, 13.215168], [6.110173, 4.82753, 13.315755], [4.864127, 2.964291, 12.08797], [4.866877, 6.543723, 12.079592], [6.100445, 4.80685, 10.872595], [-1.312205, 8.313204, 10.909609], [-0.071181, 6.598469, 9.646794], [6.099541, 2.586997, 10.030052], [-1.251212, 8.334788, 8.501601], [4.840393, 4.430462, 8.789087], [6.103777, 2.621047, 7.434217], [6.096904, 6.177855, 7.519515], [-0.026266, 4.511383, 6.240585], [-0.070981, 8.020932, 6.283577], [6.100416, 6.173739, 5.037314], [6.090675, 2.689814, 4.984423]]}}, {"cell": "(10-13) twin boundary with one Te", "site": "in place of one Co, 0.0 Å from site 2, with like sites only 2.47 Å apart, 12 neighbours at 2.52–2.70 Å and the next at 3.45", "energy_from_the_grain_eV": -0.037, "dft_version": "0.2.0", "k_mesh": [5, 4, 2], "energy_eV": -494485.77593968314, "stress_GPa": [[-0.933, -0.0011, 0.0383], [-0.0011, -2.2399, 0.6185], [0.0383, 0.6185, -3.3654]], "total_site_moment_bohr_magnetons": 179.42, "start_made_by": "relaxation in the learned potential PET-OMat", "start_angstrom": {"symbols": ["Co", "Co", "Co", "Co", "Co", "Co", "Co", "Co", "Co", "Co", "Co", "Co", "Co", "Co", "Co", "Co", "Co", "Co", "Co", "Co", "Co", "Co", "Co", "Co", "Co", "Co", "Co", "Co", "Co", "Co", "Co", "Co", "Co", "Co", "Co", "Co", "Co", "Co", "Co", "Co", "Co", "Co", "Co", "Co", "Co", "Co", "Co", "Co", "Co", "Co", "Co", "Co", "Co", "Co", "Co", "Co", "Te", "Co", "Co", "Co", "Co", "Co", "Co", "Co", "Co", "Co", "Co", "Co", "Co", "Co", "Co", "Co", "Co", "Co", "Co", "Co", "Co", "Co", "Co", "Co", "Co", "Co", "Co", "Co", "Co", "Co", "Co", "Co", "Co", "Co", "Co", "Co", "Co", "Co", "Co", "Co"], "cell": [[7.4136, 0.0, 0.0], [-1.2356, 7.573413, 0.0], [-1.215007, 3.408036, 18.323157]], "positions": [[-0.065132, 6.665311, 14.487751], [2.402544, 10.200152, 14.266836], [1.169366, 8.503238, 15.62306], [-0.066603, 4.408069, 15.429053], [2.403934, 10.314289, 16.732189], [1.167864, 6.222252, 16.562716], [-0.065199, 4.548519, 17.869411], [-0.066512, 8.038752, 17.677807], [2.383678, 2.957688, 0.67425], [2.383045, 6.447073, 0.482415], [1.148888, 4.773902, 1.790307], [-0.085959, 0.682991, 1.619044], [2.385095, 6.589012, 2.923008], [1.149551, 2.496726, 2.731267], [-0.079232, 0.794414, 4.081126], [2.381214, 4.331716, 3.862433], [3.64298, 8.365007, 13.257033], [1.164619, 4.838488, 13.316059], [-0.070774, 2.972643, 12.099768], [-0.070334, 6.560333, 12.07112], [1.161126, 4.816098, 10.865904], [1.142981, 8.336902, 10.890791], [2.35009, 6.565304, 9.696179], [1.155861, 2.605069, 9.915527], [1.073714, 8.41099, 8.449753], [-0.069558, 4.401672, 8.730061], [1.156785, 2.687028, 7.476665], [1.148726, 6.180872, 7.502557], [2.379523, 4.438935, 6.274444], [2.337322, 8.003804, 6.159611], [1.146395, 6.154936, 5.028922], [1.144222, 2.621347, 5.143464], [2.403331, 6.660574, 14.499098], [4.876595, 10.20118, 14.26557], [3.640031, 8.503038, 15.641148], [2.402539, 4.4058, 15.430734], [4.877044, 10.314088, 16.731031], [3.640249, 6.220728, 16.565162], [2.404721, 4.549435, 17.870057], [2.402286, 8.037129, 17.68186], [4.856114, 2.958797, 0.674445], [4.85576, 6.445882, 0.482133], [3.61949, 4.775733, 1.791759], [2.384276, 0.682909, 1.619555], [4.857249, 6.589917, 2.922591], [3.619814, 2.494789, 2.724353], [2.378751, 0.797893, 4.080512], [4.856463, 4.334888, 3.856482], [-1.300288, 8.367971, 13.218543], [3.636478, 4.840077, 13.321978], [2.395805, 2.978974, 12.097253], [2.396172, 6.555512, 12.089217], [3.630182, 4.831871, 10.873105], [3.626168, 8.359838, 11.000507], [4.903331, 6.557944, 9.693138], [3.59602, 2.657436, 9.981051], [3.627716, 8.39741, 8.431934], [2.383537, 4.386338, 8.729414], [3.567388, 2.744619, 7.448817], [3.628603, 6.076576, 7.470778], [4.868192, 4.430333, 6.271818], [4.910433, 8.001486, 6.16064], [3.622094, 6.154751, 5.036666], [3.621209, 2.631284, 5.122019], [4.878883, 6.660837, 14.500446], [-0.067021, 10.197503, 14.262862], [-1.30275, 8.503364, 15.622666], [4.875476, 4.406027, 15.43103], [-0.066735, 10.31295, 16.729567], [-1.300077, 6.221927, 16.563013], [4.877352, 4.549142, 17.870089], [4.878202, 8.036912, 17.681566], [-0.085058, 2.957384, 0.674381], [-0.086866, 6.447114, 0.481757], [6.092702, 4.773831, 1.791305], [4.856109, 0.681666, 1.618263], [-0.086033, 6.585464, 2.920134], [6.092803, 2.494543, 2.726231], [4.856694, 0.799964, 4.074956], [-0.084521, 4.327885, 3.863959], [1.173922, 8.369567, 13.218662], [6.112271, 4.841413, 13.318256], [4.87007, 2.987641, 12.106744], [4.86916, 6.558245, 12.092697], [6.099804, 4.834683, 10.868003], [-1.308521, 8.333008, 10.88911], [-0.077385, 6.615937, 9.648342], [6.136319, 2.657113, 9.98284], [-1.231747, 8.405494, 8.449206], [4.868125, 4.370693, 8.719228], [6.168518, 2.74281, 7.453443], [6.105204, 6.171152, 7.506351], [-0.081176, 4.450033, 6.286], [-0.083285, 8.021965, 6.264686], [6.097433, 6.147695, 5.03522], [6.088904, 2.628296, 5.125367]]}, "relaxed_by_dft_angstrom": {"symbols": ["Co", "Co", "Co", "Co", "Co", "Co", "Co", "Co", "Co", "Co", "Co", "Co", "Co", "Co", "Co", "Co", "Co", "Co", "Co", "Co", "Co", "Co", "Co", "Co", "Co", "Co", "Co", "Co", "Co", "Co", "Co", "Co", "Co", "Co", "Co", "Co", "Co", "Co", "Co", "Co", "Co", "Co", "Co", "Co", "Co", "Co", "Co", "Co", "Co", "Co", "Co", "Co", "Co", "Co", "Co", "Co", "Te", "Co", "Co", "Co", "Co", "Co", "Co", "Co", "Co", "Co", "Co", "Co", "Co", "Co", "Co", "Co", "Co", "Co", "Co", "Co", "Co", "Co", "Co", "Co", "Co", "Co", "Co", "Co", "Co", "Co", "Co", "Co", "Co", "Co", "Co", "Co", "Co", "Co", "Co", "Co"], "cell": [[7.4136, 0.0, 0.0], [-1.2356, 7.573413, 0.0], [-1.215007, 3.408036, 18.323157]], "positions": [[-0.065029, 6.656589, 14.488775], [2.403075, 10.189809, 14.264746], [1.169672, 8.494646, 15.621814], [-0.066105, 4.402268, 15.425453], [2.403753, 10.31145, 16.731187], [1.166808, 6.219372, 16.561295], [-0.065078, 4.547242, 17.866376], [-0.066381, 8.039468, 17.67643], [2.383995, 2.958643, 0.673359], [2.383055, 6.449823, 0.482238], [1.149108, 4.779798, 1.791533], [-0.084278, 0.690626, 1.619486], [2.38469, 6.600624, 2.924218], [1.15065, 2.511705, 2.726495], [-0.080178, 0.807895, 4.085222], [2.381199, 4.34444, 3.858029], [3.643807, 8.347436, 13.271434], [1.165486, 4.82468, 13.31436], [-0.068391, 2.956902, 12.094652], [-0.069538, 6.548836, 12.068138], [1.157221, 4.80186, 10.872165], [1.144375, 8.321917, 10.886722], [2.347002, 6.567121, 9.696875], [1.154192, 2.593652, 9.909777], [1.071386, 8.419161, 8.448403], [-0.072488, 4.401675, 8.729122], [1.153465, 2.704723, 7.466398], [1.1519, 6.188127, 7.504642], [2.378632, 4.452203, 6.27428], [2.330634, 8.01715, 6.169947], [1.148102, 6.170619, 5.027335], [1.143699, 2.636089, 5.137662], [2.400966, 6.648078, 14.501017], [4.876056, 10.192651, 14.263071], [3.639738, 8.490866, 15.648524], [2.401502, 4.396869, 15.430124], [4.877974, 10.310702, 16.729671], [3.639729, 6.215887, 16.564907], [2.403652, 4.5485, 17.868567], [2.401516, 8.037847, 17.681494], [4.856501, 2.960446, 0.675317], [4.856611, 6.447957, 0.482423], [3.620342, 4.782459, 1.792661], [2.383403, 0.69032, 1.619741], [4.859113, 6.602619, 2.921276], [3.621455, 2.504368, 2.722365], [2.381236, 0.811441, 4.083472], [4.858448, 4.353278, 3.852931], [-1.302965, 8.354132, 13.217225], [3.635909, 4.820987, 13.326321], [2.392629, 2.961701, 12.092927], [2.399504, 6.537616, 12.09057], [3.627925, 4.799121, 10.885991], [3.626576, 8.348357, 11.017831], [4.904433, 6.558274, 9.694024], [3.606364, 2.638533, 9.981227], [3.627837, 8.403445, 8.437989], [2.386819, 4.389405, 8.734333], [3.560547, 2.745557, 7.443604], [3.628267, 6.089783, 7.447489], [4.867296, 4.442376, 6.273709], [4.916881, 8.011148, 6.17246], [3.622449, 6.172234, 5.033542], [3.623822, 2.652322, 5.108746], [4.881402, 6.648447, 14.503658], [-0.066956, 10.184305, 14.257977], [-1.303782, 8.493466, 15.622018], [4.875176, 4.398137, 15.431545], [-0.066928, 10.308247, 16.727959], [-1.299628, 6.219203, 16.562962], [4.87841, 4.548923, 17.868715], [4.878925, 8.038312, 17.681689], [-0.085114, 2.958748, 0.67442], [-0.086606, 6.450785, 0.480374], [6.09402, 4.779351, 1.793393], [4.855696, 0.689991, 1.610206], [-0.085124, 6.595528, 2.920974], [6.092137, 2.502252, 2.725659], [4.857488, 0.811859, 4.079117], [-0.082616, 4.341143, 3.861261], [1.177649, 8.355146, 13.217262], [6.114641, 4.830265, 13.317263], [4.872054, 2.978713, 12.125143], [4.865985, 6.540899, 12.095451], [6.104059, 4.818653, 10.868051], [-1.310746, 8.31448, 10.883725], [-0.079002, 6.606143, 9.646408], [6.124731, 2.645588, 9.987446], [-1.23146, 8.413233, 8.447584], [4.865331, 4.37131, 8.723579], [6.168726, 2.748673, 7.451644], [6.101417, 6.181652, 7.508225], [-0.080804, 4.466409, 6.284704], [-0.082696, 8.042798, 6.274481], [6.095561, 6.164954, 5.036135], [6.091823, 2.64755, 5.117132]]}}, {"cell": "clean Σ7(0001) twist boundary", "dft_version": "0.2.0", "k_mesh": [5, 5, 2], "energy_eV": -431046.17620130535, "stress_GPa": [[-1.3442, -0.006, 0.0108], [-0.006, -1.329, -0.0313], [0.0108, -0.0313, -3.2466]], "total_site_moment_bohr_magnetons": 160.09, "start_made_by": "relaxation in the learned potential PET-OMat", "start_angstrom": {"symbols": ["Co", "Co", "Co", "Co", "Co", "Co", "Co", "Co", "Co", "Co", "Co", "Co", "Co", "Co", "Co", "Co", "Co", "Co", "Co", "Co", "Co", "Co", "Co", "Co", "Co", "Co", "Co", "Co", "Co", "Co", "Co", "Co", "Co", "Co", "Co", "Co", "Co", "Co", "Co", "Co", "Co", "Co", "Co", "Co", "Co", "Co", "Co", "Co", "Co", "Co", "Co", "Co", "Co", "Co", "Co", "Co", "Co", "Co", "Co", "Co", "Co", "Co", "Co", "Co", "Co", "Co", "Co", "Co", "Co", "Co", "Co", "Co", "Co", "Co", "Co", "Co", "Co", "Co", "Co", "Co", "Co", "Co", "Co", "Co"], "cell": [[6.178, 2.140122, 0.0], [1.2356, 6.420366, 0.0], [1.2356, -3.56687, 24.167073]], "positions": [[3.109958, 3.232717, 21.205928], [8.099019, 4.728176, 19.216501], [3.102737, -1.06841, 21.168282], [1.842533, -1.735277, 19.167559], [4.30839, 1.082923, 21.205928], [3.066512, 0.329176, 19.167559], [5.570951, 3.195693, 21.205928], [4.329766, 2.503778, 19.193029], [5.565366, -1.063092, 21.180393], [5.607125, 4.547676, 19.216501], [6.792076, 1.072266, 21.168282], [5.461155, 0.375604, 19.216501], [8.036886, 3.227232, 21.168282], [6.844653, 2.497068, 19.167559], [0.62075, 0.366037, 1.018913], [8.038783, 4.641519, 23.182431], [1.853599, 2.504658, 1.017459], [1.856845, -1.771724, 23.183884], [3.093213, 4.64079, 1.018913], [3.09092, 0.359794, 23.183884], [4.332936, 6.784751, 1.018913], [4.329766, 2.503778, 23.198662], [4.329766, 2.503778, 1.002681], [4.326596, -1.777195, 23.182431], [5.568612, 4.647761, 1.017459], [5.56632, 0.366766, 23.182431], [6.802687, 6.77928, 1.017459], [6.805933, 2.502897, 23.183884], [0.560513, 0.27938, 4.984842], [5.549575, 1.774838, 2.995415], [1.814879, 2.510487, 5.033784], [0.622646, 1.780323, 3.033061], [3.198378, 4.631952, 4.984842], [1.867456, 3.935289, 3.033061], [3.052408, 0.459879, 4.984842], [3.094166, 6.070648, 3.02095], [4.329766, 2.503778, 5.008314], [3.088582, 1.811862, 2.995415], [5.593021, 4.678379, 5.033784], [4.351142, 3.924633, 2.995415], [6.816999, 6.742833, 5.033784], [5.556796, 6.075965, 3.033061], [1.35106, -1.677017, 15.078952], [6.196111, 0.234161, 17.068379], [4.862754, 3.838095, 15.116598], [3.460077, 3.582513, 17.117321], [7.140845, 2.893567, 15.078952], [5.698824, 2.717583, 17.117321], [3.261794, -0.125582, 15.078952], [1.858566, -0.349718, 17.091851], [6.800966, 5.357274, 15.104486], [4.126539, -1.165478, 17.068379], [2.90772, 2.2982, 15.116598], [7.609048, 4.162406, 17.068379], [5.218825, 1.375039, 15.116598], [3.830398, 1.211237, 17.117321], [2.564355, 4.742569, 11.098894], [6.095178, 0.264987, 13.102449], [4.855951, 3.824851, 11.100347], [3.448776, 3.620003, 13.100996], [7.151322, 2.913273, 11.098894], [5.736941, 2.708625, 13.100996], [3.273622, -0.144509, 11.098894], [1.858566, -0.349718, 13.086218], [6.800966, 5.357274, 11.115126], [5.38591, 5.152064, 13.102449], [2.922591, 2.298931, 11.100347], [1.508211, 2.094282, 13.102449], [5.210756, 1.387552, 11.100347], [3.803581, 1.182705, 13.100996], [2.463421, 4.773394, 7.132964], [7.308473, 6.684573, 9.122391], [4.829134, 3.796319, 7.084023], [3.440708, 3.632517, 9.084745], [1.050484, 0.84515, 7.132964], [5.751812, 2.709356, 9.084745], [4.532993, 6.173033, 7.132964], [1.858566, -0.349718, 9.096857], [6.800966, 5.357274, 7.109492], [5.397738, 5.133138, 9.122391], [2.960709, 2.289972, 7.084023], [1.518688, 2.113989, 9.122391], [5.199456, 1.425042, 7.084023], [3.796779, 1.169461, 9.084745]]}, "relaxed_by_dft_angstrom": {"symbols": ["Co", "Co", "Co", "Co", "Co", "Co", "Co", "Co", "Co", "Co", "Co", "Co", "Co", "Co", "Co", "Co", "Co", "Co", "Co", "Co", "Co", "Co", "Co", "Co", "Co", "Co", "Co", "Co", "Co", "Co", "Co", "Co", "Co", "Co", "Co", "Co", "Co", "Co", "Co", "Co", "Co", "Co", "Co", "Co", "Co", "Co", "Co", "Co", "Co", "Co", "Co", "Co", "Co", "Co", "Co", "Co", "Co", "Co", "Co", "Co", "Co", "Co", "Co", "Co", "Co", "Co", "Co", "Co", "Co", "Co", "Co", "Co", "Co", "Co", "Co", "Co", "Co", "Co", "Co", "Co", "Co", "Co", "Co", "Co"], "cell": [[6.178, 2.140122, 0.0], [1.2356, 6.420366, 0.0], [1.2356, -3.56687, 24.167073]], "positions": [[3.113488, 3.237392, 21.178122], [8.104955, 4.732617, 19.207993], [3.109112, -1.064983, 21.14821], [1.845696, -1.74068, 19.164713], [4.302576, 1.083643, 21.178122], [3.06961, 0.334617, 19.164713], [5.573234, 3.190298, 21.178122], [4.329766, 2.503778, 19.206269], [5.565366, -1.063092, 21.175832], [5.608003, 4.540315, 19.207993], [6.791856, 1.065032, 21.14821], [5.454341, 0.378523, 19.207993], [8.030731, 3.231041, 21.14821], [6.838393, 2.497031, 19.164713], [0.619379, 0.366729, 1.002921], [8.040153, 4.640826, 23.198422], [1.853692, 2.502887, 0.995248], [1.855358, -1.77269, 23.206095], [3.093298, 4.639257, 1.002921], [3.0925, 0.358989, 23.206095], [4.334221, 6.785591, 1.002921], [4.329766, 2.503778, 23.218346], [4.329766, 2.503778, 0.982997], [4.325311, -1.778036, 23.198422], [5.567032, 4.648567, 0.995248], [5.566234, 0.368299, 23.198422], [6.804175, 6.780246, 0.995248], [6.805841, 2.504668, 23.206095], [0.554578, 0.274939, 4.99335], [5.546044, 1.770163, 3.023222], [1.821139, 2.510525, 5.03663], [0.628802, 1.776515, 3.053133], [3.205192, 4.629032, 4.99335], [1.867677, 3.942524, 3.053133], [3.051529, 0.467241, 4.99335], [3.094166, 6.070648, 3.025511], [4.329766, 2.503778, 4.995074], [3.086298, 1.817257, 3.023222], [5.589923, 4.672939, 5.03663], [4.356956, 3.923913, 3.023222], [6.813837, 6.748235, 5.03663], [5.55042, 6.072539, 3.053133], [1.356725, -1.678507, 15.106758], [6.203522, 0.234343, 17.076887], [4.869883, 3.839346, 15.13667], [3.459219, 3.588715, 17.120167], [7.136722, 2.889405, 15.106758], [5.704623, 2.715225, 17.120167], [3.260251, -0.119931, 15.106758], [1.858566, -0.349718, 17.078611], [6.800966, 5.357274, 15.109048], [4.122676, -1.15915, 17.076887], [2.903072, 2.303748, 15.13667], [7.6055, 4.155896, 17.076887], [5.216344, 1.368239, 15.13667], [3.825457, 1.207394, 17.120167], [2.563706, 4.741177, 11.114885], [6.095826, 0.266379, 13.086458], [4.854928, 3.8263, 11.122559], [3.44701, 3.619842, 13.078785], [7.15044, 2.914531, 11.114885], [5.737685, 2.710235, 13.078785], [3.275152, -0.144374, 11.114885], [1.858566, -0.349718, 13.066533], [6.800966, 5.357274, 11.13481], [5.384381, 5.15193, 13.086458], [2.921848, 2.29732, 11.122559], [1.509092, 2.093025, 13.086458], [5.212523, 1.387713, 11.122559], [3.804604, 1.181256, 13.078785], [2.45601, 4.773212, 7.124457], [7.302807, 6.686062, 9.094585], [4.834076, 3.800162, 7.081176], [3.443188, 3.639317, 9.064674], [1.054032, 0.851659, 7.124457], [5.756461, 2.703808, 9.064674], [4.536856, 6.166706, 7.124457], [1.858566, -0.349718, 9.092295], [6.800966, 5.357274, 7.122733], [5.399281, 5.127486, 9.094585], [2.95491, 2.292331, 7.081176], [1.52281, 2.118151, 9.094585], [5.200313, 1.418841, 7.081176], [3.78965, 1.168209, 9.064674]]}}, {"cell": "Σ7(0001) twist boundary with one Te", "site": "in place of one Co, with the grains slid, 10 neighbours at 2.42–2.57 Å and the next at 3.35", "energy_from_the_grain_eV": -0.075, "dft_version": "0.2.0", "k_mesh": [5, 5, 2], "energy_eV": -432907.88863811764, "stress_GPa": [[-3.5085, -0.0034, 0.0059], [-0.0034, -3.4995, 0.0028], [0.0059, 0.0028, -5.4232]], "total_site_moment_bohr_magnetons": 156.52, "start_made_by": "relaxation in the learned potential PET-OMat", "start_angstrom": {"symbols": ["Co", "Co", "Co", "Co", "Co", "Co", "Co", "Co", "Co", "Co", "Co", "Co", "Co", "Co", "Co", "Co", "Co", "Co", "Co", "Co", "Co", "Co", "Co", "Co", "Co", "Co", "Co", "Co", "Co", "Co", "Co", "Co", "Co", "Co", "Co", "Co", "Co", "Co", "Te", "Co", "Co", "Co", "Co", "Co", "Co", "Co", "Co", "Co", "Co", "Co", "Co", "Co", "Co", "Co", "Co", "Co", "Co", "Co", "Co", "Co", "Co", "Co", "Co", "Co", "Co", "Co", "Co", "Co", "Co", "Co", "Co", "Co", "Co", "Co", "Co", "Co", "Co", "Co", "Co", "Co", "Co", "Co", "Co", "Co"], "cell": [[6.178, 2.140122, 0.0], [1.2356, 6.420366, 0.0], [1.2356, -3.56687, 24.167073]], "positions": [[2.722697, 2.814044, 21.145088], [7.621761, 4.158835, 19.203063], [2.74329, -1.480674, 21.142743], [1.471564, -2.191673, 19.169512], [3.984553, 0.692363, 21.145088], [2.853102, -0.057066, 19.208727], [5.232424, 2.806324, 21.135009], [3.94246, 2.198865, 19.224812], [5.205638, -1.457237, 21.158257], [5.21551, 4.229676, 19.153226], [6.450011, 0.662932, 21.171085], [5.224985, -0.004666, 19.163848], [7.692604, 2.793544, 21.152822], [6.466232, 2.064195, 19.169512], [0.273724, -0.050486, 0.959094], [7.683726, 4.235352, 23.168059], [1.520773, 2.10453, 0.956208], [1.508414, -2.18298, 23.188277], [2.735179, 4.23701, 0.959094], [2.747607, -0.046524, 23.174278], [3.965763, 6.384435, 0.962427], [3.979908, 2.100421, 23.171751], [3.980733, 2.081095, 0.958735], [3.977746, -2.184169, 23.169336], [5.213051, 4.237843, 0.96674], [5.214647, -0.044122, 23.182058], [6.457189, 6.384592, 0.952875], [6.447966, 2.099821, 23.188277], [0.353205, -0.106324, 5.037511], [5.230676, 1.395217, 3.010794], [1.618061, 2.141573, 5.036011], [0.339996, 1.349625, 2.923827], [2.655978, 4.188191, 5.037511], [1.484104, 3.539678, 3.00306], [2.651928, 0.031887, 5.041676], [2.747802, 5.638657, 2.987546], [3.965685, 1.984568, 5.019927], [2.741148, 1.388937, 3.021722], [5.211536, 4.231594, 4.943508], [3.927966, 3.484643, 2.931561], [6.454424, 6.487165, 5.031846], [5.203523, 5.728767, 2.923827], [1.690625, -1.282646, 15.151597], [6.457643, 0.670349, 17.132361], [5.221762, 4.23829, 15.117539], [3.836984, 4.021599, 17.117378], [7.503099, 3.340186, 15.142035], [6.100775, 3.15316, 17.117378], [3.604283, 0.254109, 15.142035], [2.107679, 0.079778, 17.062706], [7.14297, 5.772676, 15.12835], [4.471615, -0.873841, 17.123043], [3.290595, 2.70349, 15.134302], [8.106665, 4.719613, 17.084455], [5.577882, 1.792426, 15.143864], [4.185453, 1.481006, 17.07879], [2.91376, 5.160625, 11.156001], [6.450879, 0.67156, 13.115203], [5.213609, 4.238487, 11.165595], [3.798999, 4.03498, 13.100513], [7.511878, 3.321007, 11.161239], [6.097155, 3.11515, 13.100513], [3.62589, 0.265689, 11.161239], [2.209509, 0.05774, 13.113037], [7.165797, 5.766598, 11.159694], [5.745188, 5.562296, 13.106733], [3.270428, 2.703833, 11.16746], [1.863095, 2.507575, 13.11673], [5.56545, 1.782658, 11.162222], [4.159591, 1.582604, 13.11051], [2.906574, 5.204306, 7.135486], [7.680165, 7.092022, 9.096668], [5.219577, 4.24088, 7.344982], [3.779066, 4.041609, 9.149964], [1.331709, 1.125339, 7.136257], [6.113439, 3.087219, 9.149964], [4.919774, 6.704275, 7.136257], [2.234852, 0.058853, 9.14075], [7.202789, 5.74573, 7.157235], [5.760061, 5.577884, 9.14223], [3.216019, 2.74392, 7.141921], [1.854628, 2.490491, 9.117503], [5.527971, 1.754692, 7.14115], [4.137804, 1.604192, 9.125237]]}, "relaxed_by_dft_angstrom": {"symbols": ["Co", "Co", "Co", "Co", "Co", "Co", "Co", "Co", "Co", "Co", "Co", "Co", "Co", "Co", "Co", "Co", "Co", "Co", "Co", "Co", "Co", "Co", "Co", "Co", "Co", "Co", "Co", "Co", "Co", "Co", "Co", "Co", "Co", "Co", "Co", "Co", "Co", "Co", "Te", "Co", "Co", "Co", "Co", "Co", "Co", "Co", "Co", "Co", "Co", "Co", "Co", "Co", "Co", "Co", "Co", "Co", "Co", "Co", "Co", "Co", "Co", "Co", "Co", "Co", "Co", "Co", "Co", "Co", "Co", "Co", "Co", "Co", "Co", "Co", "Co", "Co", "Co", "Co", "Co", "Co", "Co", "Co", "Co", "Co"], "cell": [[6.178, 2.140122, 0.0], [1.2356, 6.420366, 0.0], [1.2356, -3.56687, 24.167073]], "positions": [[2.721046, 2.804524, 21.168921], [7.616408, 4.146573, 19.203946], [2.729986, -1.489489, 21.15372], [1.460259, -2.178963, 19.161338], [3.985784, 0.69078, 21.168372], [2.855639, -0.060446, 19.203371], [5.237072, 2.807879, 21.153763], [3.935795, 2.200993, 19.204054], [5.204744, -1.449937, 21.152965], [5.214429, 4.236151, 19.180567], [6.45022, 0.669911, 21.170087], [5.24298, -0.00557, 19.160848], [7.701354, 2.792927, 21.167941], [6.46915, 2.05303, 19.160007], [0.275357, -0.054763, 0.969157], [7.683394, 4.237231, 23.14917], [1.524776, 2.108458, 0.972191], [1.513618, -2.182017, 23.178296], [2.7324, 4.239228, 0.969053], [2.74336, -0.046083, 23.148888], [3.960101, 6.385159, 0.972158], [3.980514, 2.097696, 23.148753], [3.980865, 2.075828, 0.972401], [3.978681, -2.183941, 23.159357], [5.214871, 4.236365, 0.98973], [5.213084, -0.05002, 23.178306], [6.458056, 6.38479, 0.96922], [6.445332, 2.100625, 23.178284], [0.358521, -0.105911, 5.053957], [5.239317, 1.409798, 3.006193], [1.602759, 2.129118, 5.042428], [0.335094, 1.348307, 2.884376], [2.645078, 4.194793, 5.05305], [1.472634, 3.531483, 3.00594], [2.668516, 0.024888, 5.044426], [2.753889, 5.62923, 3.007047], [3.958779, 2.000554, 5.042182], [2.743514, 1.383077, 3.01178], [5.214486, 4.238436, 4.908377], [3.916831, 3.48651, 2.883633], [6.462242, 6.484056, 5.053803], [5.213925, 5.736296, 2.88358], [1.689083, -1.287227, 15.142287], [6.450688, 0.670812, 17.109266], [5.214465, 4.237676, 15.129868], [3.846157, 4.021296, 17.126615], [7.510663, 3.347551, 15.125506], [6.086739, 3.160589, 17.125269], [3.603157, 0.250414, 15.125849], [2.107639, 0.08617, 17.082344], [7.135302, 5.773528, 15.14266], [4.47601, -0.88966, 17.12566], [3.296095, 2.694818, 15.126838], [8.115223, 4.724812, 17.081885], [5.584847, 1.807036, 15.14262], [4.18703, 1.482543, 17.08275], [2.913979, 5.161349, 11.156785], [6.45012, 0.67085, 13.114566], [5.214733, 4.237356, 11.148372], [3.800214, 4.039281, 13.104313], [7.511719, 3.326852, 11.161446], [6.093606, 3.11188, 13.104307], [3.619173, 0.261653, 11.161653], [2.209157, 0.059484, 13.121209], [7.165417, 5.767687, 11.156287], [5.749882, 5.561524, 13.103843], [3.277602, 2.703564, 11.161109], [1.863701, 2.509031, 13.120702], [5.564493, 1.782747, 11.156357], [4.157476, 1.583834, 13.12126], [2.91093, 5.208748, 7.13991], [7.685769, 7.090374, 9.095132], [5.214988, 4.236383, 7.33115], [3.775596, 4.034154, 9.151246], [1.327945, 1.125474, 7.14611], [6.109143, 3.092561, 9.151719], [4.910863, 6.706435, 7.147232], [2.240265, 0.058431, 9.130484], [7.208654, 5.745883, 7.139396], [5.757803, 5.584432, 9.151993], [3.228203, 2.737883, 7.146577], [1.846715, 2.481191, 9.130696], [5.524616, 1.75514, 7.139711], [4.142258, 1.610775, 9.129835]]}}, {"cell": "Σ7(0001) twist boundary with one Te", "site": "in place of one Co, 0.0 Å from site 6, with like sites only 2.42 Å apart, 12 neighbours at 2.53–2.60 Å and the next at 3.48", "energy_from_the_grain_eV": 0.124, "dft_version": "0.2.0", "k_mesh": [5, 5, 2], "energy_eV": -432907.69092322484, "stress_GPa": [[-3.6386, 0.0042, -0.0471], [0.0042, -3.6796, -0.0427], [-0.0471, -0.0427, -5.3885]], "total_site_moment_bohr_magnetons": 156.66, "start_made_by": "relaxation in the learned potential PET-OMat", "start_angstrom": {"symbols": ["Co", "Co", "Co", "Co", "Co", "Co", "Co", "Co", "Co", "Co", "Co", "Co", "Co", "Co", "Co", "Co", "Co", "Co", "Co", "Co", "Co", "Co", "Co", "Co", "Co", "Co", "Co", "Co", "Co", "Co", "Co", "Co", "Co", "Co", "Co", "Co", "Co", "Co", "Co", "Co", "Co", "Co", "Co", "Co", "Co", "Co", "Co", "Co", "Co", "Co", "Co", "Co", "Co", "Co", "Co", "Co", "Co", "Co", "Co", "Co", "Co", "Co", "Co", "Co", "Co", "Te", "Co", "Co", "Co", "Co", "Co", "Co", "Co", "Co", "Co", "Co", "Co", "Co", "Co", "Co", "Co", "Co", "Co", "Co"], "cell": [[6.178, 2.140122, 0.0], [1.2356, 6.420366, 0.0], [1.2356, -3.56687, 24.167073]], "positions": [[3.108443, 3.243411, 21.201527], [8.092965, 4.743552, 19.242436], [3.102516, -1.057553, 21.17166], [1.840292, -1.735944, 19.196372], [4.296381, 1.089431, 21.201078], [3.062854, 0.342462, 19.19003], [5.567866, 3.195342, 21.203767], [4.32384, 2.508424, 19.239303], [5.558122, -1.056686, 21.201166], [5.597284, 4.542837, 19.244736], [6.785084, 1.069947, 21.171854], [5.445414, 0.382779, 19.235945], [8.026559, 3.237987, 21.173044], [6.835379, 2.50309, 19.203392], [0.614519, 0.3718, 1.008889], [8.03438, 4.646149, 23.213843], [1.849166, 2.507573, 1.001664], [1.849723, -1.767559, 23.221166], [3.089123, 4.644218, 1.009029], [3.087135, 0.364055, 23.221631], [4.329734, 6.790803, 1.008624], [4.323709, 2.508506, 23.233581], [4.325185, 2.508709, 0.988503], [4.319027, -1.773035, 23.213648], [5.562975, 4.653779, 1.001251], [5.560359, 0.373904, 23.213958], [6.799652, 6.78463, 1.001383], [6.800759, 2.509642, 23.221256], [0.548676, 0.27713, 4.980932], [5.54097, 1.772848, 3.01935], [1.818881, 2.514807, 5.026246], [0.624615, 1.780581, 3.051262], [3.204887, 4.632099, 4.978621], [1.863829, 3.946243, 3.049353], [3.044351, 0.471584, 4.985299], [3.0897, 6.075238, 3.021999], [4.327623, 2.506909, 4.983692], [3.08228, 1.821573, 3.02096], [5.58784, 4.676999, 5.027457], [4.35381, 3.926948, 3.019544], [6.810038, 6.749522, 5.023629], [5.544745, 6.076421, 3.050764], [1.367367, -1.674627, 15.135797], [6.219875, 0.235161, 17.120572], [4.858031, 3.793723, 15.245874], [3.4599, 3.580576, 17.163818], [7.139399, 2.885782, 15.136504], [5.715779, 2.698606, 17.161154], [3.236645, -0.076143, 15.215064], [1.863458, -0.357089, 17.115837], [6.861544, 5.358501, 15.216689], [4.13839, -1.16893, 17.114154], [2.916229, 2.305314, 15.170939], [7.632084, 4.133551, 17.119719], [5.23318, 1.361779, 15.164732], [3.844805, 1.204826, 17.153546], [2.574783, 4.745635, 11.095036], [6.163621, 0.3067, 13.089663], [4.841227, 3.77326, 11.021821], [3.387148, 3.576053, 13.081667], [7.153337, 2.909319, 11.095557], [5.758261, 2.635611, 13.083308], [3.253495, -0.104444, 11.01634], [1.802165, -0.326578, 13.070988], [6.863234, 5.3591, 11.038269], [5.395166, 5.148171, 13.090942], [2.930583, 2.29425, 11.097216], [1.590326, 2.049485, 13.091583], [5.226932, 1.37921, 11.104247], [3.812708, 1.258962, 13.084846], [2.463522, 4.772814, 7.100667], [7.314939, 6.689531, 9.066417], [4.841423, 3.797624, 7.064433], [3.440348, 3.638043, 9.035492], [1.061577, 0.851187, 7.099777], [5.767384, 2.696419, 9.037476], [4.546627, 6.16562, 7.104218], [1.860775, -0.349866, 9.062905], [6.80925, 5.356861, 7.105463], [5.407729, 5.126837, 9.072332], [2.961585, 2.290662, 7.059341], [1.535711, 2.106411, 9.065209], [5.208109, 1.418734, 7.059007], [3.803694, 1.175206, 9.03584]]}, "relaxed_by_dft_angstrom": {"symbols": ["Co", "Co", "Co", "Co", "Co", "Co", "Co", "Co", "Co", "Co", "Co", "Co", "Co", "Co", "Co", "Co", "Co", "Co", "Co", "Co", "Co", "Co", "Co", "Co", "Co", "Co", "Co", "Co", "Co", "Co", "Co", "Co", "Co", "Co", "Co", "Co", "Co", "Co", "Co", "Co", "Co", "Co", "Co", "Co", "Co", "Co", "Co", "Co", "Co", "Co", "Co", "Co", "Co", "Co", "Co", "Co", "Co", "Co", "Co", "Co", "Co", "Co", "Co", "Co", "Co", "Te", "Co", "Co", "Co", "Co", "Co", "Co", "Co", "Co", "Co", "Co", "Co", "Co", "Co", "Co", "Co", "Co", "Co", "Co"], "cell": [[6.178, 2.140122, 0.0], [1.2356, 6.420366, 0.0], [1.2356, -3.56687, 24.167073]], "positions": [[3.114427, 3.240657, 21.210028], [8.10768, 4.737611, 19.244996], [3.107896, -1.061417, 21.180147], [1.852517, -1.738209, 19.195568], [4.302724, 1.085054, 21.210592], [3.07029, 0.339612, 19.19963], [5.572592, 3.188158, 21.217446], [4.333849, 2.50585, 19.242822], [5.566889, -1.05956, 21.210135], [5.618931, 4.533837, 19.264745], [6.793425, 1.065833, 21.178419], [5.453534, 0.377535, 19.244241], [8.030213, 3.232756, 21.179482], [6.841888, 2.494007, 19.202137], [0.61637, 0.368854, 1.016045], [8.03918, 4.641585, 23.212875], [1.85025, 2.504075, 1.007453], [1.854211, -1.770828, 23.218677], [3.090657, 4.639582, 1.015169], [3.090322, 0.360438, 23.21998], [4.333138, 6.786659, 1.014473], [4.326673, 2.505412, 23.233415], [4.327071, 2.505046, 0.99295], [4.322747, -1.776219, 23.212103], [5.565712, 4.649628, 1.006456], [5.564195, 0.371248, 23.212649], [6.80165, 6.780444, 1.007482], [6.805015, 2.505388, 23.219679], [0.551832, 0.263677, 4.971748], [5.542314, 1.768651, 3.012118], [1.818497, 2.511509, 5.025335], [0.624231, 1.777277, 3.047761], [3.212166, 4.627378, 4.971426], [1.864861, 3.941175, 3.044871], [3.044238, 0.470327, 4.978008], [3.091555, 6.070058, 3.018729], [4.32996, 2.503567, 4.985438], [3.083465, 1.817344, 3.013471], [5.590884, 4.670833, 5.034428], [4.357027, 3.923116, 3.011136], [6.808878, 6.74362, 5.022916], [5.547211, 6.070819, 3.046871], [1.358558, -1.667717, 15.126736], [6.215058, 0.241758, 17.124708], [4.857949, 3.813724, 15.249256], [3.453321, 3.58032, 17.163159], [7.137835, 2.898227, 15.126799], [5.708057, 2.706387, 17.165479], [3.239206, -0.080435, 15.220353], [1.854364, -0.346412, 17.124973], [6.838597, 5.366849, 15.232505], [4.12169, -1.160837, 17.153255], [2.913409, 2.310621, 15.149271], [7.61811, 4.146489, 17.128472], [5.221997, 1.371093, 15.154063], [3.833546, 1.21346, 17.16801], [2.575994, 4.747482, 11.083683], [6.168511, 0.304896, 13.104186], [4.845878, 3.773646, 10.976257], [3.410166, 3.578738, 13.092112], [7.15097, 2.912663, 11.085535], [5.747909, 2.629053, 13.098005], [3.2534, -0.115718, 10.97407], [1.79529, -0.314965, 13.089101], [6.856722, 5.362717, 10.993048], [5.394443, 5.151885, 13.100459], [2.929895, 2.292236, 11.08927], [1.574752, 2.074862, 13.106118], [5.2234, 1.375558, 11.092099], [3.794956, 1.241024, 13.095195], [2.450293, 4.790581, 7.078571], [7.320512, 6.688271, 9.07304], [4.828268, 3.796534, 7.060689], [3.436466, 3.641345, 9.041219], [1.064817, 0.864054, 7.079154], [5.762249, 2.694289, 9.043083], [4.54315, 6.16533, 7.094819], [1.852045, -0.343141, 9.06735], [6.809821, 5.361247, 7.093848], [5.404714, 5.135576, 9.074705], [2.96497, 2.290603, 7.048191], [1.531679, 2.10594, 9.074708], [5.206491, 1.430168, 7.04354], [3.802412, 1.182217, 9.045157]]}}, {"cell": "Σ7(0001) twist boundary with one Te", "site": "in place of one Co, 0.0 Å from site 3, 12 neighbours at 2.48–2.62 Å and the next at 3.47", "energy_from_the_grain_eV": 0.168, "dft_version": "0.2.0", "k_mesh": [5, 5, 2], "energy_eV": -432907.64601065085, "stress_GPa": [[-3.6756, -0.0063, 0.0049], [-0.0063, -3.6622, -0.0094], [0.0049, -0.0094, -5.4137]], "total_site_moment_bohr_magnetons": 156.65, "start_made_by": "relaxation in the learned potential PET-OMat", "start_angstrom": {"symbols": ["Co", "Co", "Co", "Co", "Co", "Co", "Co", "Co", "Co", "Co", "Co", "Co", "Co", "Co", "Co", "Co", "Co", "Co", "Co", "Co", "Co", "Co", "Co", "Co", "Co", "Co", "Co", "Co", "Co", "Co", "Co", "Co", "Co", "Co", "Co", "Co", "Te", "Co", "Co", "Co", "Co", "Co", "Co", "Co", "Co", "Co", "Co", "Co", "Co", "Co", "Co", "Co", "Co", "Co", "Co", "Co", "Co", "Co", "Co", "Co", "Co", "Co", "Co", "Co", "Co", "Co", "Co", "Co", "Co", "Co", "Co", "Co", "Co", "Co", "Co", "Co", "Co", "Co", "Co", "Co", "Co", "Co", "Co", "Co"], "cell": [[6.178, 2.140122, 0.0], [1.2356, 6.420366, 0.0], [1.2356, -3.56687, 24.167073]], "positions": [[3.116233, 3.238451, 21.159696], [8.108746, 4.736049, 19.200326], [3.112081, -1.064865, 21.129264], [1.84845, -1.739083, 19.158348], [4.304403, 1.084677, 21.159696], [3.070967, 0.33539, 19.158348], [5.575543, 3.19055, 21.159696], [4.33206, 2.50456, 19.200155], [5.56766, -1.06231, 21.158642], [5.611842, 4.538475, 19.200326], [6.793237, 1.065561, 21.129264], [5.453591, 0.379277, 19.200326], [8.033262, 3.232739, 21.129264], [6.841162, 2.497006, 19.158348], [0.625245, 0.377318, 0.957062], [8.042966, 4.640706, 23.168178], [1.849323, 2.502495, 0.953543], [1.85593, -1.770967, 23.172558], [3.085312, 4.638229, 0.957062], [3.09484, 0.357809, 23.172558], [4.343222, 6.778375, 0.957062], [4.33206, 2.50456, 23.186838], [4.33206, 2.50456, 0.941964], [4.326564, -1.777254, 23.168178], [5.57164, 4.655705, 0.953543], [5.569048, 0.369981, 23.168178], [6.810816, 6.775845, 0.953543], [6.809809, 2.506471, 23.172558], [0.656815, 0.288385, 4.94636], [5.589045, 1.758843, 2.917247], [1.750528, 2.477538, 5.068165], [0.62272, 1.791705, 3.025484], [3.146547, 4.710035, 4.94636], [1.861681, 3.928847, 3.025484], [3.014818, 0.375137, 4.94636], [3.09646, 6.07143, 2.949473], [4.33206, 2.50456, 5.047686], [3.057758, 1.788836, 2.917247], [5.599425, 4.753741, 5.068165], [4.349376, 3.966, 2.917247], [6.881827, 6.702764, 5.068165], [5.56938, 6.07337, 3.025484], [1.359929, -1.677961, 15.125226], [6.208625, 0.234436, 17.08455], [4.872506, 3.840751, 15.15434], [3.462253, 3.588794, 17.125918], [7.138357, 2.889517, 15.125226], [5.705938, 2.715718, 17.125918], [3.262294, -0.118243, 15.125226], [1.86086, -0.348936, 17.084403], [6.80326, 5.358056, 15.128563], [4.124162, -1.155591, 17.08455], [2.904662, 2.304504, 15.15434], [7.605793, 4.15459, 17.08455], [5.219012, 1.368424, 15.15434], [3.827988, 1.209168, 17.125918], [2.565178, 4.747781, 11.159408], [6.099236, 0.265706, 13.117517], [4.85978, 3.829619, 11.169721], [3.449568, 3.621027, 13.108734], [7.158186, 2.913113, 11.159408], [5.740196, 2.710586, 13.108734], [3.272814, -0.147215, 11.159408], [1.86086, -0.348936, 13.100164], [6.80326, 5.358056, 11.175794], [5.387376, 5.154407, 13.117517], [2.920665, 2.299049, 11.169721], [1.509567, 2.093567, 13.117517], [5.215734, 1.385011, 11.169721], [3.806417, 1.182066, 13.108734], [2.483294, 4.766737, 7.148196], [7.319265, 6.680212, 9.139222], [4.858836, 3.851259, 7.234447], [3.442779, 3.642997, 9.137903], [1.037546, 0.834426, 7.148196], [5.762617, 2.70548, 9.137903], [4.532938, 6.192759, 7.148196], [1.86086, -0.348936, 9.121785], [6.80326, 5.358056, 7.158586], [5.400235, 5.14385, 9.139222], [2.902396, 2.287412, 7.234447], [1.512279, 2.109982, 9.139222], [5.234947, 1.375009, 7.234447], [3.790784, 1.165201, 9.137903]]}, "relaxed_by_dft_angstrom": {"symbols": ["Co", "Co", "Co", "Co", "Co", "Co", "Co", "Co", "Co", "Co", "Co", "Co", "Co", "Co", "Co", "Co", "Co", "Co", "Co", "Co", "Co", "Co", "Co", "Co", "Co", "Co", "Co", "Co", "Co", "Co", "Co", "Co", "Co", "Co", "Co", "Co", "Te", "Co", "Co", "Co", "Co", "Co", "Co", "Co", "Co", "Co", "Co", "Co", "Co", "Co", "Co", "Co", "Co", "Co", "Co", "Co", "Co", "Co", "Co", "Co", "Co", "Co", "Co", "Co", "Co", "Co", "Co", "Co", "Co", "Co", "Co", "Co", "Co", "Co", "Co", "Co", "Co", "Co", "Co", "Co", "Co", "Co", "Co", "Co"], "cell": [[6.178, 2.140122, 0.0], [1.2356, 6.420366, 0.0], [1.2356, -3.56687, 24.167073]], "positions": [[3.114455, 3.235319, 21.179076], [8.109251, 4.744081, 19.198223], [3.111043, -1.064211, 21.142273], [1.846163, -1.735681, 19.157845], [4.308006, 1.084704, 21.179076], [3.069165, 0.331708, 19.157845], [5.573718, 3.193656, 21.179076], [4.33206, 2.50456, 19.19814], [5.56766, -1.06231, 21.181595], [5.618547, 4.534021, 19.198223], [6.794323, 1.066133, 21.142273], [5.446382, 0.375698, 19.198223], [8.033214, 3.231513, 21.142273], [6.845252, 2.497286, 19.157845], [0.631239, 0.379299, 0.980658], [8.045753, 4.638031, 23.158443], [1.843642, 2.502938, 0.974662], [1.853658, -1.770729, 23.152871], [3.0806, 4.642429, 0.980658], [3.095769, 0.355723, 23.152871], [4.341941, 6.772195, 0.980658], [4.33206, 2.50456, 23.170759], [4.33206, 2.50456, 0.965119], [4.322854, -1.778329, 23.158443], [5.574865, 4.660404, 0.974662], [5.569973, 0.373732, 23.158443], [6.813273, 6.770703, 0.974662], [6.811152, 2.508318, 23.152871], [0.635262, 0.253926, 4.999863], [5.601102, 1.759783, 2.878934], [1.720643, 2.461567, 5.068591], [0.611395, 1.788823, 3.009962], [3.187165, 4.7086, 4.999863], [1.869838, 3.920481, 3.009962], [2.995752, 0.411031, 4.999863], [3.09646, 6.07143, 2.965583], [4.33206, 2.50456, 4.999936], [3.052543, 1.777925, 2.878934], [5.600535, 4.78761, 5.068591], [4.342534, 3.975971, 2.878934], [6.910601, 6.684869, 5.068591], [5.572547, 6.084619, 3.009962], [1.359273, -1.678187, 15.120537], [6.211, 0.232888, 17.085291], [4.871191, 3.839495, 15.152742], [3.463042, 3.5885, 17.13093], [7.138489, 2.890198, 15.120537], [5.705288, 2.715181, 17.13093], [3.262818, -0.118698, 15.120537], [1.86086, -0.348936, 17.089592], [6.80326, 5.358056, 15.1273], [4.124315, -1.15276, 17.085291], [2.906406, 2.303994, 15.152742], [7.603264, 4.153308, 17.085291], [5.218582, 1.370191, 15.152742], [3.827849, 1.209998, 17.13093], [2.565036, 4.746042, 11.153859], [6.099251, 0.266676, 13.12039], [4.860899, 3.825348, 11.157813], [3.449946, 3.621053, 13.109403], [7.156753, 2.914106, 11.153859], [5.740028, 2.710245, 13.109403], [3.274391, -0.146469, 11.153859], [1.86086, -0.348936, 13.10103], [6.80326, 5.358056, 11.175501], [5.386528, 5.153934, 13.12039], [2.923804, 2.302154, 11.157813], [1.5104, 2.093069, 13.12039], [5.211476, 1.386177, 11.157813], [3.806205, 1.18238, 13.109403], [2.474896, 4.776738, 7.162264], [7.317553, 6.68303, 9.144042], [4.858096, 3.84465, 7.193216], [3.444988, 3.638464, 9.122988], [1.050406, 0.8367, 7.162264], [5.757586, 2.705835, 9.122988], [4.528478, 6.180485, 7.162264], [1.86086, -0.348936, 9.121215], [6.80326, 5.358056, 7.177897], [5.398651, 5.140959, 9.144042], [2.90849, 2.290075, 7.193216], [1.515575, 2.110055, 9.144042], [5.229594, 1.378954, 7.193216], [3.793606, 1.16938, 9.122988]]}}], "run_times": ["r²SCAN lattice constants in the DFT code (2 atoms): 114 s on 16 vCPUs (AMD EPYC).", "r²SCAN equation of state in the DFT code (2 atoms): 35 s on 16 vCPUs (AMD EPYC).", "vibrations with the learned potential PET-OMat (96 atoms): 72 s on 16 vCPUs (AMD EPYC).", "search for sites, and vibrations, with the learned potential PET-OMat, 4 runs (80 to 96 atoms): 82 to 155 s each on 16 vCPUs (AMD EPYC, Intel Xeon).", "r²SCAN relaxation, 13 runs (80 to 96 atoms): 153 to 3,068 s each on 60 vCPUs (AMD EPYC, Intel Xeon).", "search for the boundary's structure with the learned potential PET-OMat, 3 runs (80 to 96 atoms): 78 to 117 s each on 16 vCPUs (Intel Xeon).", "r²SCAN relaxation (84 atoms): 2,105 s on 16 vCPUs (Intel Xeon)."]}